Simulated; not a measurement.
{"material": "Hg in Au at 650 K", "family": "solutes at the grain boundaries of liners, plugs and other chip metals", "design": {"metal": "Au", "solute": "Hg", "kelvin": 650}, "subject": "A solute's segregation to high-angle grain boundaries of a metal", "method": "The DFT code: r²SCAN with PAW at 420 eV and Gaussian smearing of 0.2 eV, extrapolated to none, with spin where the host is Co, and a starting spin on solutes that may keep one. One solute lies in a crystal of 96 to 128 atoms, or at one of three high-angle boundaries in a periodic bicrystal of 80 to 112. The learned potential PET-OMat (or PET-MAD, for Ti, and for O and F in Co, Mo and W) picks up to four sites at each, and DFT relaxes them. The boundaries' widths, the harmonic vibrations and the thermal expansion come from such a potential. White and Coghlan's isotherm combines the sites. Each energy is corrected, from DFT's stress, for the strain that the cell would release if the grain could swell or the boundary widen. The boundary's stiffness is the potential's.", "check_against_measurements": {"summary": "No usable free energy of one solute was found measured in any of these metals, so the checks are on others. On fourteen pairs in Cu, Ni, Al, Pt and Nb, the change between two solutes was 0.28 eV off, against 0.46 for predicting no change, and on ten in Fe it was 0.55 against 0.35, mostly since P and S were 1.1 and 0.7 eV too strong, with nearly every large change in the right direction. The measured values were about 0.6 of ours, so the error grows with the strength. Four pairs in hcp metals were checked, which is too few for a verdict. Ca and Y in Mg (−0.37 and −0.25 eV) were near the −0.32 and −0.27 that we derived from single boundaries' profiles (Mouhib 2024, whose own value from the peak is about −0.16, and Robson 2016). Co and Cr in Zr were too strong by 1.2 and 0.5 eV, against tracer diffusion's −0.07 and 0 (Corvalán Moya 2007), and the cause is unchecked. In an as-grown Ru film, which needn't be at equilibrium, one impurity that segregates in our calculation wasn't enriched at the boundaries (Wang and co-workers). Nothing checks the deepest site or the added volume, and the clean boundaries' energies, which the reports print, failed a check against hot metals, by threefold in W and Mo.", "properties": {"free energy of segregation to the boundaries": {"bar": "unchecked", "least_change_taken_as_resolved": "0.7 eV"}}, "failed": {"a clean boundary's energy": "an error in a change of 0.60 in the logarithm, against a bar of 0.30 and 0.50 for predicting no change"}}, "limits": "Three ordered boundaries stand for a polycrystal's. The sites fill independently, so solutes neither attract nor repel one another, beyond their own images 5 to 10 Å away. Whether the solute would dissolve or precipitate isn't tested. A site is set aside if the boundary rebuilds around it and stays so without the solute. In the small cell one grain can slide about 1 Å towards a solute. Such sites are kept, and their number is rough. A solute with no preference comes out near −0.05 eV, since the sites that are counted can make several monolayers. The boundaries in Ti, hcp Co and Au include twins or other boundaries of low energy, since some that are more general rebuild in the potential. r²SCAN in the DFT code gives hcp Co a fault of −75 mJ/m², against a measured 27 (Korner 1983), and magnetises Pd, which is held nonmagnetic here. The causes are unchecked. A solute with spin starts from one state in each cell, and no lower one is sought. In test cells of non-magnetic metals, of which only Cu's had a grain boundary, other starts lowered none by more than 0.13 eV, except Co in Au (0.7 eV). At the twist boundaries of Ti and hcp Co, the k-mesh lacks some of the cell's symmetry along its long axis, which the DFT code may warn of. The effect wasn't measured.", "values": [{"property": "volume that one dissolved atom adds", "value": 3.359, "unit": "Å³"}, {"property": "free energy of segregation to the boundaries", "value": -0.255, "unit": "eV"}, {"property": "segregation energy at the deepest site that was calculated", "value": -0.279, "unit": "eV"}], "free_energy_of_segregation_eV_by_kelvin": {"400": -0.232, "500": -0.24, "600": -0.25, "700": -0.26, "800": -0.272, "900": -0.283}, "report": "Au is fcc here, with a = 4.124 Å and a bulk modulus of 153 GPa.\nIn the grain, Hg (in place of one Au, 12 neighbours at 2.94 Å and the next at 4.12) changes the volume by +3.36 Å³, or +19% of one Au atom's. The learned potential PET-OMat relaxed that cell, and r²SCAN's forces on it were too small to ask for a further step.\nThe energy to move one Hg from the grain to each site, without vibrations, so that a negative one attracts it. The learned potential PET-OMat picked and first relaxed these sites, and r²SCAN in the DFT code relaxed them further wherever its forces asked for that. A site's number names a place in that clean boundary, and is the same for every solute in this metal. Its count can take in other sites that are nearly alike.\n  Σ9(221) tilt, clean 0.28 J/m² at 0 K:\n    -0.19 eV, counted as 7.8 sites/nm² (in place of one Au, 0.2 Å from site 3, with like sites only 2.92 Å apart, 11 neighbours at 2.76–3.38 Å and the next at 3.92)\n    -0.17 eV, counted as 7.8 sites/nm² (in place of one Au, 0.2 Å from site 4, with like sites only 2.92 Å apart, 12 neighbours at 2.86–3.41 Å and the next at 3.93)\n    -0.13 eV, counted as 7.8 sites/nm² (in place of one Au, 0.1 Å from site 6, with like sites only 2.92 Å apart, 11 neighbours at 2.86–3.12 Å and the next at 3.98)\n  Σ11(113) tilt, clean 0.12 J/m² at 0 K:\n    -0.15 eV, counted as 7.1 sites/nm² (in place of one Au, 0.0 Å from site 3, with like sites only 2.92 Å apart, 12 neighbours at 2.93–3.02 Å and the next at 4.12)\n    -0.13 eV, counted as 14.2 sites/nm² (in place of one Au, 0.1 Å from site 1, with like sites only 2.75 Å apart, 11 neighbours at 2.75–3.03 Å and the next at 3.97)\n    -0.06 eV, counted as 21.3 sites/nm² (in place of one Au, 0.0 Å from site 2, with like sites only 2.92 Å apart, 12 neighbours at 2.90–2.99 Å and the next at 4.07)\n  Σ5(100) twist, clean 0.32 J/m² at 0 K:\n    -0.28 eV, counted as 4.7 sites/nm² (in place of one Au, 0.0 Å from site 2, 12 neighbours at 2.98–3.12 Å and the next at 4.06)\n    -0.21 eV, counted as 18.8 sites/nm² (in place of one Au, 0.1 Å from site 1, with like sites only 2.70 Å apart, 10 neighbours at 2.71–3.09 Å and the next at 3.56)\n    -0.09 eV, counted as 18.8 sites/nm² (in place of one Au, 0.1 Å from site 3, 12 neighbours at 2.87–3.10 Å and the next at 3.99)\n    Sites set aside, since the metal stayed rebuilt in the potential once the solute was gone: 2.\nTo the three boundaries together, at 650 K and a quarter of a monolayer, the free energy of segregation is -0.26 eV. It would be -0.23 without the vibrations and thermal expansion, which are the learned potential's, on the structures that it relaxed.", "cells": [{"cell": "clean grain", "dft_version": "0.2.0", "k_mesh": [6, 6, 6], "energy_eV": -1421658.4147126144, "stress_GPa": [[-0.0061, 0.0, 0.0], [0.0, -0.0061, 0.0], [0.0, 0.0, -0.0061]], "total_site_moment_bohr_magnetons": 0.0, "start_made_by": "the ideal lattice", "start_angstrom": {"symbols": ["Au", "Au", "Au", "Au", "Au", "Au", "Au", "Au", "Au", "Au", "Au", "Au", "Au", "Au", "Au", "Au", "Au", "Au", "Au", "Au", "Au", "Au", "Au", "Au", "Au", "Au", "Au", "Au", "Au", "Au", "Au", "Au", "Au", "Au", "Au", "Au", "Au", "Au", "Au", "Au", "Au", "Au", "Au", "Au", "Au", "Au", "Au", "Au", "Au", "Au", "Au", "Au", "Au", "Au", "Au", "Au", "Au", "Au", "Au", "Au", "Au", "Au", "Au", "Au", "Au", "Au", "Au", "Au", "Au", "Au", "Au", "Au", "Au", "Au", "Au", "Au", "Au", "Au", "Au", "Au", "Au", "Au", "Au", "Au", "Au", "Au", "Au", "Au", "Au", "Au", "Au", "Au", "Au", "Au", "Au", "Au", "Au", "Au", "Au", "Au", "Au", "Au", "Au", "Au", "Au", "Au", "Au", "Au"], "cell": [[12.3729, 0.0, 0.0], [0.0, 12.3729, 0.0], [0.0, 0.0, 12.3729]], "positions": [[0.0, 0.0, 0.0], [0.0, 2.06215, 2.06215], [2.06215, 0.0, 2.06215], [2.06215, 2.06215, 0.0], [0.0, 0.0, 4.1243], [0.0, 2.06215, 6.18645], [2.06215, 0.0, 6.18645], [2.06215, 2.06215, 4.1243], [0.0, 0.0, 8.2486], [0.0, 2.06215, 10.31075], [2.06215, 0.0, 10.31075], [2.06215, 2.06215, 8.2486], [0.0, 4.1243, 0.0], [0.0, 6.18645, 2.06215], [2.06215, 4.1243, 2.06215], [2.06215, 6.18645, 0.0], [0.0, 4.1243, 4.1243], [0.0, 6.18645, 6.18645], [2.06215, 4.1243, 6.18645], [2.06215, 6.18645, 4.1243], [0.0, 4.1243, 8.2486], [0.0, 6.18645, 10.31075], [2.06215, 4.1243, 10.31075], [2.06215, 6.18645, 8.2486], [0.0, 8.2486, 0.0], [0.0, 10.31075, 2.06215], [2.06215, 8.2486, 2.06215], [2.06215, 10.31075, 0.0], [0.0, 8.2486, 4.1243], [0.0, 10.31075, 6.18645], [2.06215, 8.2486, 6.18645], [2.06215, 10.31075, 4.1243], [0.0, 8.2486, 8.2486], [0.0, 10.31075, 10.31075], [2.06215, 8.2486, 10.31075], [2.06215, 10.31075, 8.2486], [4.1243, 0.0, 0.0], [4.1243, 2.06215, 2.06215], [6.18645, 0.0, 2.06215], [6.18645, 2.06215, 0.0], [4.1243, 0.0, 4.1243], [4.1243, 2.06215, 6.18645], [6.18645, 0.0, 6.18645], [6.18645, 2.06215, 4.1243], [4.1243, 0.0, 8.2486], [4.1243, 2.06215, 10.31075], [6.18645, 0.0, 10.31075], [6.18645, 2.06215, 8.2486], [4.1243, 4.1243, 0.0], [4.1243, 6.18645, 2.06215], [6.18645, 4.1243, 2.06215], [6.18645, 6.18645, 0.0], [4.1243, 4.1243, 4.1243], [4.1243, 6.18645, 6.18645], [6.18645, 4.1243, 6.18645], [6.18645, 6.18645, 4.1243], [4.1243, 4.1243, 8.2486], [4.1243, 6.18645, 10.31075], [6.18645, 4.1243, 10.31075], [6.18645, 6.18645, 8.2486], [4.1243, 8.2486, 0.0], [4.1243, 10.31075, 2.06215], [6.18645, 8.2486, 2.06215], [6.18645, 10.31075, 0.0], [4.1243, 8.2486, 4.1243], [4.1243, 10.31075, 6.18645], [6.18645, 8.2486, 6.18645], [6.18645, 10.31075, 4.1243], [4.1243, 8.2486, 8.2486], [4.1243, 10.31075, 10.31075], [6.18645, 8.2486, 10.31075], [6.18645, 10.31075, 8.2486], [8.2486, 0.0, 0.0], [8.2486, 2.06215, 2.06215], [10.31075, 0.0, 2.06215], [10.31075, 2.06215, 0.0], [8.2486, 0.0, 4.1243], [8.2486, 2.06215, 6.18645], [10.31075, 0.0, 6.18645], [10.31075, 2.06215, 4.1243], [8.2486, 0.0, 8.2486], [8.2486, 2.06215, 10.31075], [10.31075, 0.0, 10.31075], [10.31075, 2.06215, 8.2486], [8.2486, 4.1243, 0.0], [8.2486, 6.18645, 2.06215], [10.31075, 4.1243, 2.06215], [10.31075, 6.18645, 0.0], [8.2486, 4.1243, 4.1243], [8.2486, 6.18645, 6.18645], [10.31075, 4.1243, 6.18645], [10.31075, 6.18645, 4.1243], [8.2486, 4.1243, 8.2486], [8.2486, 6.18645, 10.31075], [10.31075, 4.1243, 10.31075], [10.31075, 6.18645, 8.2486], [8.2486, 8.2486, 0.0], [8.2486, 10.31075, 2.06215], [10.31075, 8.2486, 2.06215], [10.31075, 10.31075, 0.0], [8.2486, 8.2486, 4.1243], [8.2486, 10.31075, 6.18645], [10.31075, 8.2486, 6.18645], [10.31075, 10.31075, 4.1243], [8.2486, 8.2486, 8.2486], [8.2486, 10.31075, 10.31075], [10.31075, 8.2486, 10.31075], [10.31075, 10.31075, 8.2486]]}, "relaxed_by_dft_angstrom": {"symbols": ["Au", "Au", "Au", "Au", "Au", "Au", "Au", "Au", "Au", "Au", "Au", "Au", "Au", "Au", "Au", "Au", "Au", "Au", "Au", "Au", "Au", "Au", "Au", "Au", "Au", "Au", "Au", "Au", "Au", "Au", "Au", "Au", "Au", "Au", "Au", "Au", "Au", "Au", "Au", "Au", "Au", "Au", "Au", "Au", "Au", "Au", "Au", "Au", "Au", "Au", "Au", "Au", "Au", "Au", "Au", "Au", "Au", "Au", "Au", "Au", "Au", "Au", "Au", "Au", "Au", "Au", "Au", "Au", "Au", "Au", "Au", "Au", "Au", "Au", "Au", "Au", "Au", "Au", "Au", "Au", "Au", "Au", "Au", "Au", "Au", "Au", "Au", "Au", "Au", "Au", "Au", "Au", "Au", "Au", "Au", "Au", "Au", "Au", "Au", "Au", "Au", "Au", "Au", "Au", "Au", "Au", "Au", "Au"], "cell": [[12.3729, 0.0, 0.0], [0.0, 12.3729, 0.0], [0.0, 0.0, 12.3729]], "positions": [[0.0, 0.0, 0.0], [0.0, 2.06215, 2.06215], [2.06215, 0.0, 2.06215], [2.06215, 2.06215, 0.0], [0.0, 0.0, 4.1243], [0.0, 2.06215, 6.18645], [2.06215, 0.0, 6.18645], [2.06215, 2.06215, 4.1243], [0.0, 0.0, 8.2486], [0.0, 2.06215, 10.31075], [2.06215, 0.0, 10.31075], [2.06215, 2.06215, 8.2486], [0.0, 4.1243, 0.0], [0.0, 6.18645, 2.06215], [2.06215, 4.1243, 2.06215], [2.06215, 6.18645, 0.0], [0.0, 4.1243, 4.1243], [0.0, 6.18645, 6.18645], [2.06215, 4.1243, 6.18645], [2.06215, 6.18645, 4.1243], [0.0, 4.1243, 8.2486], [0.0, 6.18645, 10.31075], [2.06215, 4.1243, 10.31075], [2.06215, 6.18645, 8.2486], [0.0, 8.2486, 0.0], [0.0, 10.31075, 2.06215], [2.06215, 8.2486, 2.06215], [2.06215, 10.31075, 0.0], [0.0, 8.2486, 4.1243], [0.0, 10.31075, 6.18645], [2.06215, 8.2486, 6.18645], [2.06215, 10.31075, 4.1243], [0.0, 8.2486, 8.2486], [0.0, 10.31075, 10.31075], [2.06215, 8.2486, 10.31075], [2.06215, 10.31075, 8.2486], [4.1243, 0.0, 0.0], [4.1243, 2.06215, 2.06215], [6.18645, 0.0, 2.06215], [6.18645, 2.06215, 0.0], [4.1243, 0.0, 4.1243], [4.1243, 2.06215, 6.18645], [6.18645, 0.0, 6.18645], [6.18645, 2.06215, 4.1243], [4.1243, 0.0, 8.2486], [4.1243, 2.06215, 10.31075], [6.18645, 0.0, 10.31075], [6.18645, 2.06215, 8.2486], [4.1243, 4.1243, 0.0], [4.1243, 6.18645, 2.06215], [6.18645, 4.1243, 2.06215], [6.18645, 6.18645, 0.0], [4.1243, 4.1243, 4.1243], [4.1243, 6.18645, 6.18645], [6.18645, 4.1243, 6.18645], [6.18645, 6.18645, 4.1243], [4.1243, 4.1243, 8.2486], [4.1243, 6.18645, 10.31075], [6.18645, 4.1243, 10.31075], [6.18645, 6.18645, 8.2486], [4.1243, 8.2486, 0.0], [4.1243, 10.31075, 2.06215], [6.18645, 8.2486, 2.06215], [6.18645, 10.31075, 0.0], [4.1243, 8.2486, 4.1243], [4.1243, 10.31075, 6.18645], [6.18645, 8.2486, 6.18645], [6.18645, 10.31075, 4.1243], [4.1243, 8.2486, 8.2486], [4.1243, 10.31075, 10.31075], [6.18645, 8.2486, 10.31075], [6.18645, 10.31075, 8.2486], [8.2486, 0.0, 0.0], [8.2486, 2.06215, 2.06215], [10.31075, 0.0, 2.06215], [10.31075, 2.06215, 0.0], [8.2486, 0.0, 4.1243], [8.2486, 2.06215, 6.18645], [10.31075, 0.0, 6.18645], [10.31075, 2.06215, 4.1243], [8.2486, 0.0, 8.2486], [8.2486, 2.06215, 10.31075], [10.31075, 0.0, 10.31075], [10.31075, 2.06215, 8.2486], [8.2486, 4.1243, 0.0], [8.2486, 6.18645, 2.06215], [10.31075, 4.1243, 2.06215], [10.31075, 6.18645, 0.0], [8.2486, 4.1243, 4.1243], [8.2486, 6.18645, 6.18645], [10.31075, 4.1243, 6.18645], [10.31075, 6.18645, 4.1243], [8.2486, 4.1243, 8.2486], [8.2486, 6.18645, 10.31075], [10.31075, 4.1243, 10.31075], [10.31075, 6.18645, 8.2486], [8.2486, 8.2486, 0.0], [8.2486, 10.31075, 2.06215], [10.31075, 8.2486, 2.06215], [10.31075, 10.31075, 0.0], [8.2486, 8.2486, 4.1243], [8.2486, 10.31075, 6.18645], [10.31075, 8.2486, 6.18645], [10.31075, 10.31075, 4.1243], [8.2486, 8.2486, 8.2486], [8.2486, 10.31075, 10.31075], [10.31075, 8.2486, 10.31075], [10.31075, 10.31075, 8.2486]]}}, {"cell": "grain with one Hg", "site": "in place of one Au, 12 neighbours at 2.94 Å and the next at 4.12", "energy_from_the_grain_eV": 0.0, "k_mesh": [6, 6, 6], "energy_eV": -1422322.5344854759, "stress_GPa": [[-0.2771, -0.0, -0.0], [-0.0, -0.2771, -0.0], [-0.0, -0.0, -0.2771]], "total_site_moment_bohr_magnetons": 0.0, "start_made_by": "relaxation in the learned potential PET-OMat", "start_angstrom": {"symbols": ["Hg", "Au", "Au", "Au", "Au", "Au", "Au", "Au", "Au", "Au", "Au", "Au", "Au", "Au", "Au", "Au", "Au", "Au", "Au", "Au", "Au", "Au", "Au", "Au", "Au", "Au", "Au", "Au", "Au", "Au", "Au", "Au", "Au", "Au", "Au", "Au", "Au", "Au", "Au", "Au", "Au", "Au", "Au", "Au", "Au", "Au", "Au", "Au", "Au", "Au", "Au", "Au", "Au", "Au", "Au", "Au", "Au", "Au", "Au", "Au", "Au", "Au", "Au", "Au", "Au", "Au", "Au", "Au", "Au", "Au", "Au", "Au", "Au", "Au", "Au", "Au", "Au", "Au", "Au", "Au", "Au", "Au", "Au", "Au", "Au", "Au", "Au", "Au", "Au", "Au", "Au", "Au", "Au", "Au", "Au", "Au", "Au", "Au", "Au", "Au", "Au", "Au", "Au", "Au", "Au", "Au", "Au", "Au"], "cell": [[12.3729, 0.0, 0.0], [0.0, 12.3729, 0.0], [0.0, 0.0, 12.3729]], "positions": [[0.001141, 0.002503, 0.005775], [0.001141, 2.08454, 2.087812], [2.083178, 0.002503, 2.087812], [2.083178, 2.08454, 0.005775], [0.001141, 0.002503, 4.129174], [0.001141, 2.063643, 6.192225], [2.062281, 0.002503, 6.192225], [2.067293, 2.068655, 4.135982], [0.001141, 0.002503, 8.255277], [0.001141, 2.08454, 10.296638], [2.083178, 0.002503, 10.296638], [2.067293, 2.068655, 8.248468], [0.001141, 4.125902, 0.005775], [0.001141, 6.188953, 2.066915], [2.067293, 4.13271, 2.071927], [2.062281, 6.188953, 0.005775], [0.001141, 4.136008, 4.13928], [0.001141, 6.188953, 6.192225], [2.065533, 4.128034, 6.192225], [2.065533, 6.188953, 4.131306], [0.001141, 4.136008, 8.24517], [0.001141, 6.188953, 10.317535], [2.067293, 4.13271, 10.312523], [2.065533, 6.188953, 8.253144], [0.001141, 8.252005, 0.005775], [0.001141, 10.293366, 2.087812], [2.067293, 8.245196, 2.071927], [2.083178, 10.293366, 0.005775], [0.001141, 8.241898, 4.13928], [0.001141, 10.314263, 6.192225], [2.065533, 8.249872, 6.192225], [2.067293, 10.309251, 4.135982], [0.001141, 8.241898, 8.24517], [0.001141, 10.293366, 10.296638], [2.067293, 8.245196, 10.312523], [2.067293, 10.309251, 8.248468], [4.12454, 0.002503, 0.005775], [4.131349, 2.068655, 2.071927], [6.187591, 0.002503, 2.066915], [6.187591, 2.063643, 0.005775], [4.134646, 0.002503, 4.13928], [4.126672, 2.066894, 6.192225], [6.187591, 0.002503, 6.192225], [6.187591, 2.066894, 4.131306], [4.134646, 0.002503, 8.24517], [4.131349, 2.068655, 10.312523], [6.187591, 0.002503, 10.317535], [6.187591, 2.066894, 8.253144], [4.134646, 4.136008, 0.005775], [4.126672, 6.188953, 2.070166], [6.187591, 4.128034, 2.070166], [6.187591, 6.188953, 0.005775], [4.127489, 4.128851, 4.132123], [4.126646, 6.188953, 6.192225], [6.187591, 4.128007, 6.192225], [6.187591, 6.188953, 4.131279], [4.127489, 4.128851, 8.252327], [4.126672, 6.188953, 10.314284], [6.187591, 4.128034, 10.314284], [6.187591, 6.188953, 8.253171], [4.134646, 8.241898, 0.005775], [4.131349, 10.309251, 2.071927], [6.187591, 8.249872, 2.070166], [6.187591, 10.314263, 0.005775], [4.127489, 8.249055, 4.132123], [4.126672, 10.311012, 6.192225], [6.187591, 8.249899, 6.192225], [6.187591, 10.311012, 4.131306], [4.127489, 8.249055, 8.252327], [4.131349, 10.309251, 10.312523], [6.187591, 8.249872, 10.314284], [6.187591, 10.311012, 8.253144], [8.250643, 0.002503, 0.005775], [8.243834, 2.068655, 2.071927], [10.292005, 0.002503, 2.087812], [10.292005, 2.08454, 0.005775], [8.240537, 0.002503, 4.13928], [8.248511, 2.066894, 6.192225], [10.312902, 0.002503, 6.192225], [10.30789, 2.068655, 4.135982], [8.240537, 0.002503, 8.24517], [8.243834, 2.068655, 10.312523], [10.292005, 0.002503, 10.296638], [10.30789, 2.068655, 8.248468], [8.240537, 4.136008, 0.005775], [8.248511, 6.188953, 2.070166], [10.30789, 4.13271, 2.071927], [10.312902, 6.188953, 0.005775], [8.247694, 4.128851, 4.132123], [8.248537, 6.188953, 6.192225], [10.30965, 4.128034, 6.192225], [10.30965, 6.188953, 4.131306], [8.247694, 4.128851, 8.252327], [8.248511, 6.188953, 10.314284], [10.30789, 4.13271, 10.312523], [10.30965, 6.188953, 8.253144], [8.240537, 8.241898, 0.005775], [8.243834, 10.309251, 2.071927], [10.30789, 8.245196, 2.071927], [10.292005, 10.293366, 0.005775], [8.247694, 8.249055, 4.132123], [8.248511, 10.311012, 6.192225], [10.30965, 8.249872, 6.192225], [10.30789, 10.309251, 4.135982], [8.247694, 8.249055, 8.252327], [8.243834, 10.309251, 10.312523], [10.30789, 8.245196, 10.312523], [10.30789, 10.309251, 8.248468]]}, "relaxed_by_dft_angstrom": {"symbols": ["Hg", "Au", "Au", "Au", "Au", "Au", "Au", "Au", "Au", "Au", "Au", "Au", "Au", "Au", "Au", "Au", "Au", "Au", "Au", "Au", "Au", "Au", "Au", "Au", "Au", "Au", "Au", "Au", "Au", "Au", "Au", "Au", "Au", "Au", "Au", "Au", "Au", "Au", "Au", "Au", "Au", "Au", "Au", "Au", "Au", "Au", "Au", "Au", "Au", "Au", "Au", "Au", "Au", "Au", "Au", "Au", "Au", "Au", "Au", "Au", "Au", "Au", "Au", "Au", "Au", "Au", "Au", "Au", "Au", "Au", "Au", "Au", "Au", "Au", "Au", "Au", "Au", "Au", "Au", "Au", "Au", "Au", "Au", "Au", "Au", "Au", "Au", "Au", "Au", "Au", "Au", "Au", "Au", "Au", "Au", "Au", "Au", "Au", "Au", "Au", "Au", "Au", "Au", "Au", "Au", "Au", "Au", "Au"], "cell": [[12.3729, 0.0, 0.0], [0.0, 12.3729, 0.0], [0.0, 0.0, 12.3729]], "positions": [[0.001141, 0.002503, 0.005775], [0.001141, 2.08454, 2.087812], [2.083178, 0.002503, 2.087812], [2.083178, 2.08454, 0.005775], [0.001141, 0.002503, 4.129174], [0.001141, 2.063643, 6.192225], [2.062281, 0.002503, 6.192225], [2.067293, 2.068655, 4.135982], [0.001141, 0.002503, 8.255277], [0.001141, 2.08454, 10.296638], [2.083178, 0.002503, 10.296638], [2.067293, 2.068655, 8.248468], [0.001141, 4.125902, 0.005775], [0.001141, 6.188953, 2.066915], [2.067293, 4.13271, 2.071927], [2.062281, 6.188953, 0.005775], [0.001141, 4.136008, 4.13928], [0.001141, 6.188953, 6.192225], [2.065532, 4.128034, 6.192225], [2.065532, 6.188953, 4.131306], [0.001141, 4.136008, 8.24517], [0.001141, 6.188953, 10.317535], [2.067293, 4.13271, 10.312523], [2.065532, 6.188953, 8.253144], [0.001141, 8.252005, 0.005775], [0.001141, 10.293366, 2.087812], [2.067293, 8.245196, 2.071927], [2.083178, 10.293366, 0.005775], [0.001141, 8.241898, 4.13928], [0.001141, 10.314263, 6.192225], [2.065532, 8.249872, 6.192225], [2.067293, 10.309251, 4.135982], [0.001141, 8.241898, 8.24517], [0.001141, 10.293366, 10.296638], [2.067293, 8.245196, 10.312523], [2.067293, 10.309251, 8.248468], [4.12454, 0.002503, 0.005775], [4.131349, 2.068655, 2.071927], [6.187591, 0.002503, 2.066915], [6.187591, 2.063643, 0.005775], [4.134646, 0.002503, 4.13928], [4.126672, 2.066894, 6.192225], [6.187591, 0.002503, 6.192225], [6.187591, 2.066894, 4.131306], [4.134646, 0.002503, 8.24517], [4.131349, 2.068655, 10.312523], [6.187591, 0.002503, 10.317535], [6.187591, 2.066894, 8.253144], [4.134646, 4.136008, 0.005775], [4.126672, 6.188953, 2.070166], [6.187591, 4.128034, 2.070166], [6.187591, 6.188953, 0.005775], [4.127489, 4.128851, 4.132123], [4.126646, 6.188953, 6.192225], [6.187591, 4.128007, 6.192225], [6.187591, 6.188953, 4.131279], [4.127489, 4.128851, 8.252327], [4.126672, 6.188953, 10.314284], [6.187591, 4.128034, 10.314284], [6.187591, 6.188953, 8.253171], [4.134646, 8.241898, 0.005775], [4.131349, 10.309251, 2.071927], [6.187591, 8.249872, 2.070166], [6.187591, 10.314263, 0.005775], [4.127489, 8.249055, 4.132123], [4.126672, 10.311012, 6.192225], [6.187591, 8.249899, 6.192225], [6.187591, 10.311012, 4.131306], [4.127489, 8.249055, 8.252327], [4.131349, 10.309251, 10.312523], [6.187591, 8.249872, 10.314284], [6.187591, 10.311012, 8.253144], [8.250643, 0.002503, 0.005775], [8.243834, 2.068655, 2.071927], [10.292004, 0.002503, 2.087812], [10.292004, 2.08454, 0.005775], [8.240537, 0.002503, 4.13928], [8.24851, 2.066894, 6.192225], [10.312902, 0.002503, 6.192225], [10.30789, 2.068655, 4.135982], [8.240537, 0.002503, 8.24517], [8.243834, 2.068655, 10.312523], [10.292004, 0.002503, 10.296638], [10.30789, 2.068655, 8.248468], [8.240537, 4.136008, 0.005775], [8.24851, 6.188953, 2.070166], [10.30789, 4.13271, 2.071927], [10.312902, 6.188953, 0.005775], [8.247694, 4.128851, 4.132123], [8.248537, 6.188953, 6.192225], [10.30965, 4.128034, 6.192225], [10.30965, 6.188953, 4.131306], [8.247694, 4.128851, 8.252327], [8.24851, 6.188953, 10.314284], [10.30789, 4.13271, 10.312523], [10.30965, 6.188953, 8.253144], [8.240537, 8.241898, 0.005775], [8.243834, 10.309251, 2.071927], [10.30789, 8.245196, 2.071927], [10.292004, 10.293366, 0.005775], [8.247694, 8.249055, 4.132123], [8.24851, 10.311012, 6.192225], [10.30965, 8.249872, 6.192225], [10.30789, 10.309251, 4.135982], [8.247694, 8.249055, 8.252327], [8.243834, 10.309251, 10.312523], [10.30789, 8.245196, 10.312523], [10.30789, 10.309251, 8.248468]]}}, {"cell": "clean Σ9(221) tilt boundary", "k_mesh": [4, 4, 2], "energy_eV": -1263693.6479817806, "stress_GPa": [[1.8215, -0.0, -0.0], [-0.0, 0.8446, -0.0224], [-0.0, -0.0224, 0.1522]], "total_site_moment_bohr_magnetons": 0.0, "start_made_by": "relaxation in the learned potential PET-OMat", "start_angstrom": {"symbols": ["Au", "Au", "Au", "Au", "Au", "Au", "Au", "Au", "Au", "Au", "Au", "Au", "Au", "Au", "Au", "Au", "Au", "Au", "Au", "Au", "Au", "Au", "Au", "Au", "Au", "Au", "Au", "Au", "Au", "Au", "Au", "Au", "Au", "Au", "Au", "Au", "Au", "Au", "Au", "Au", "Au", "Au", "Au", "Au", "Au", "Au", "Au", "Au", "Au", "Au", "Au", "Au", "Au", "Au", "Au", "Au", "Au", "Au", "Au", "Au", "Au", "Au", "Au", "Au", "Au", "Au", "Au", "Au", "Au", "Au", "Au", "Au", "Au", "Au", "Au", "Au", "Au", "Au", "Au", "Au", "Au", "Au", "Au", "Au", "Au", "Au", "Au", "Au", "Au", "Au", "Au", "Au", "Au", "Au", "Au", "Au"], "cell": [[8.748961, -0.0, -0.0], [-0.0, 8.748961, -0.0], [-0.0, 0.874896, 22.723757]], "positions": [[0.733412, 8.960013, 17.651786], [2.191572, 2.654693, 18.190773], [0.733412, 5.008933, 18.8799], [2.191572, 7.443583, 19.701152], [0.733412, 1.157521, 20.371398], [2.191572, 3.588873, 20.951993], [0.733412, 5.997183, 21.730097], [2.191572, 8.419217, 22.417087], [0.733412, 1.274692, 0.333305], [2.191572, 3.696726, 1.020296], [0.733412, 6.105035, 1.798399], [2.191572, 8.536388, 2.378995], [0.733412, 2.250326, 3.049241], [2.191572, 4.684976, 3.870492], [0.733412, 7.039216, 4.559619], [2.191572, 0.733896, 5.098607], [2.191572, 6.579051, 16.989356], [0.733412, 2.227644, 15.759791], [2.191572, 4.598527, 15.063931], [0.733412, 7.06246, 14.569688], [2.191572, 0.665099, 13.858661], [0.733412, 3.07793, 13.030464], [2.191572, 5.591557, 12.386317], [0.733412, 8.031318, 11.790418], [2.191572, 1.662591, 10.959975], [0.733412, 4.102352, 10.364076], [2.191572, 6.615979, 9.719929], [0.733412, 9.02881, 8.891731], [2.191572, 2.631449, 8.180705], [0.733412, 5.095382, 7.686462], [2.191572, 7.466265, 6.990602], [0.733412, 3.114858, 5.761037], [3.649732, 8.960013, 17.651786], [5.107893, 2.654693, 18.190773], [3.649732, 5.008933, 18.8799], [5.107893, 7.443583, 19.701152], [3.649732, 1.157521, 20.371398], [5.107893, 3.588873, 20.951993], [3.649732, 5.997183, 21.730097], [5.107893, 8.419217, 22.417087], [3.649732, 1.274692, 0.333305], [5.107893, 3.696726, 1.020296], [3.649732, 6.105035, 1.798399], [5.107893, 8.536388, 2.378995], [3.649732, 2.250326, 3.049241], [5.107893, 4.684976, 3.870492], [3.649732, 7.039216, 4.559619], [5.107893, 0.733896, 5.098607], [5.107893, 6.579051, 16.989356], [3.649732, 2.227644, 15.759791], [5.107893, 4.598527, 15.063931], [3.649732, 7.06246, 14.569688], [5.107893, 0.665099, 13.858661], [3.649732, 3.07793, 13.030464], [5.107893, 5.591557, 12.386317], [3.649732, 8.031318, 11.790418], [5.107893, 1.662591, 10.959975], [3.649732, 4.102352, 10.364076], [5.107893, 6.615979, 9.719929], [3.649732, 9.02881, 8.891731], [5.107893, 2.631449, 8.180705], [3.649732, 5.095382, 7.686462], [5.107893, 7.466265, 6.990602], [3.649732, 3.114858, 5.761037], [6.566053, 8.960013, 17.651786], [8.024213, 2.654693, 18.190773], [6.566053, 5.008933, 18.8799], [8.024213, 7.443583, 19.701152], [6.566053, 1.157521, 20.371398], [8.024213, 3.588873, 20.951993], [6.566053, 5.997183, 21.730097], [8.024213, 8.419217, 22.417087], [6.566053, 1.274692, 0.333305], [8.024213, 3.696726, 1.020296], [6.566053, 6.105035, 1.798399], [8.024213, 8.536388, 2.378995], [6.566053, 2.250326, 3.049241], [8.024213, 4.684976, 3.870492], [6.566053, 7.039216, 4.559619], [8.024213, 0.733896, 5.098607], [8.024213, 6.579051, 16.989356], [6.566053, 2.227644, 15.759791], [8.024213, 4.598527, 15.063931], [6.566053, 7.06246, 14.569688], [8.024213, 0.665099, 13.858661], [6.566053, 3.07793, 13.030464], [8.024213, 5.591557, 12.386317], [6.566053, 8.031318, 11.790418], [8.024213, 1.662591, 10.959975], [6.566053, 4.102352, 10.364076], [8.024213, 6.615979, 9.719929], [6.566053, 9.02881, 8.891731], [8.024213, 2.631449, 8.180705], [6.566053, 5.095382, 7.686462], [8.024213, 7.466265, 6.990602], [6.566053, 3.114858, 5.761037]]}, "relaxed_by_dft_angstrom": {"symbols": ["Au", "Au", "Au", "Au", "Au", "Au", "Au", "Au", "Au", "Au", "Au", "Au", "Au", "Au", "Au", "Au", "Au", "Au", "Au", "Au", "Au", "Au", "Au", "Au", "Au", "Au", "Au", "Au", "Au", "Au", "Au", "Au", "Au", "Au", "Au", "Au", "Au", "Au", "Au", "Au", "Au", "Au", "Au", "Au", "Au", "Au", "Au", "Au", "Au", "Au", "Au", "Au", "Au", "Au", "Au", "Au", "Au", "Au", "Au", "Au", "Au", "Au", "Au", "Au", "Au", "Au", "Au", "Au", "Au", "Au", "Au", "Au", "Au", "Au", "Au", "Au", "Au", "Au", "Au", "Au", "Au", "Au", "Au", "Au", "Au", "Au", "Au", "Au", "Au", "Au", "Au", "Au", "Au", "Au", "Au", "Au"], "cell": [[8.748961, 0.0, 0.0], [0.0, 8.748961, 0.0], [0.0, 0.874896, 22.723757]], "positions": [[0.733412, 8.955521, 17.629233], [2.191572, 2.656861, 18.177018], [0.733412, 5.007063, 18.882518], [2.191572, 7.455437, 19.694462], [0.733412, 1.166417, 20.348328], [2.191572, 3.591299, 20.96301], [0.733412, 6.002419, 21.722182], [2.191572, 8.431066, 22.413244], [0.733412, 1.262843, 0.337149], [2.191572, 3.69149, 1.02821], [0.733412, 6.10261, 1.787383], [2.191572, 8.527492, 2.402065], [0.733412, 2.238472, 3.055931], [2.191572, 4.686846, 3.867875], [0.733412, 7.037048, 4.573375], [2.191572, 0.738388, 5.12116], [2.191572, 6.568374, 16.993431], [0.733412, 2.22723, 15.748321], [2.191572, 4.59751, 15.075037], [0.733412, 7.068918, 14.577137], [2.191572, 0.666951, 13.856788], [0.733412, 3.088457, 13.025806], [2.191572, 5.590352, 12.39871], [0.733412, 8.030089, 11.785881], [2.191572, 1.66382, 10.964511], [0.733412, 4.103557, 10.351683], [2.191572, 6.605452, 9.724587], [0.733412, 9.026958, 8.893605], [2.191572, 2.624991, 8.173255], [0.733412, 5.096399, 7.675355], [2.191572, 7.466679, 7.002071], [0.733412, 3.125535, 5.756962], [3.649732, 8.955521, 17.629233], [5.107893, 2.656861, 18.177018], [3.649732, 5.007063, 18.882518], [5.107893, 7.455437, 19.694462], [3.649732, 1.166417, 20.348328], [5.107893, 3.591299, 20.96301], [3.649732, 6.002419, 21.722182], [5.107893, 8.431066, 22.413244], [3.649732, 1.262843, 0.337149], [5.107893, 3.69149, 1.02821], [3.649732, 6.10261, 1.787383], [5.107893, 8.527492, 2.402065], [3.649732, 2.238472, 3.055931], [5.107893, 4.686846, 3.867875], [3.649732, 7.037048, 4.573375], [5.107893, 0.738388, 5.12116], [5.107893, 6.568374, 16.993431], [3.649732, 2.22723, 15.748321], [5.107893, 4.59751, 15.075037], [3.649732, 7.068918, 14.577137], [5.107893, 0.666951, 13.856788], [3.649732, 3.088457, 13.025806], [5.107893, 5.590352, 12.39871], [3.649732, 8.030089, 11.785881], [5.107893, 1.66382, 10.964511], [3.649732, 4.103557, 10.351683], [5.107893, 6.605452, 9.724587], [3.649732, 9.026958, 8.893605], [5.107893, 2.624991, 8.173255], [3.649732, 5.096399, 7.675355], [5.107893, 7.466679, 7.002071], [3.649732, 3.125535, 5.756962], [6.566053, 8.955521, 17.629233], [8.024213, 2.656861, 18.177018], [6.566053, 5.007063, 18.882518], [8.024213, 7.455437, 19.694462], [6.566053, 1.166417, 20.348328], [8.024213, 3.591299, 20.96301], [6.566053, 6.002419, 21.722182], [8.024213, 8.431066, 22.413244], [6.566053, 1.262843, 0.337149], [8.024213, 3.69149, 1.02821], [6.566053, 6.10261, 1.787383], [8.024213, 8.527492, 2.402065], [6.566053, 2.238472, 3.055931], [8.024213, 4.686846, 3.867875], [6.566053, 7.037048, 4.573375], [8.024213, 0.738388, 5.12116], [8.024213, 6.568374, 16.993431], [6.566053, 2.22723, 15.748321], [8.024213, 4.59751, 15.075037], [6.566053, 7.068918, 14.577137], [8.024213, 0.666951, 13.856788], [6.566053, 3.088457, 13.025806], [8.024213, 5.590352, 12.39871], [6.566053, 8.030089, 11.785881], [8.024213, 1.66382, 10.964511], [6.566053, 4.103557, 10.351683], [8.024213, 6.605452, 9.724587], [6.566053, 9.026958, 8.893605], [8.024213, 2.624991, 8.173255], [6.566053, 5.096399, 7.675355], [8.024213, 7.466679, 7.002071], [6.566053, 3.125535, 5.756962]]}}, {"cell": "Σ9(221) tilt boundary with one Hg", "site": "in place of one Au, 0.2 Å from site 3, with like sites only 2.92 Å apart, 11 neighbours at 2.76–3.38 Å and the next at 3.92", "energy_from_the_grain_eV": -0.191, "k_mesh": [4, 4, 2], "energy_eV": -1264357.9573539114, "stress_GPa": [[1.647, -0.0, -0.0], [-0.0, 0.5349, 0.0208], [-0.0, 0.0208, -0.1615]], "total_site_moment_bohr_magnetons": 0.0, "start_made_by": "relaxation in the learned potential PET-OMat", "start_angstrom": {"symbols": ["Au", "Au", "Au", "Au", "Au", "Au", "Au", "Au", "Au", "Au", "Au", "Au", "Au", "Au", "Au", "Au", "Au", "Au", "Au", "Au", "Au", "Au", "Au", "Au", "Au", "Au", "Au", "Au", "Au", "Au", "Au", "Au", "Au", "Au", "Au", "Au", "Au", "Au", "Au", "Au", "Au", "Au", "Au", "Au", "Au", "Au", "Au", "Au", "Au", "Au", "Au", "Au", "Au", "Au", "Au", "Au", "Au", "Au", "Au", "Au", "Au", "Au", "Au", "Au", "Au", "Au", "Au", "Au", "Au", "Au", "Au", "Au", "Au", "Au", "Au", "Au", "Au", "Au", "Au", "Hg", "Au", "Au", "Au", "Au", "Au", "Au", "Au", "Au", "Au", "Au", "Au", "Au", "Au", "Au", "Au", "Au"], "cell": [[8.748961, 0.0, 0.0], [0.0, 8.748961, 0.0], [0.0, 0.874896, 22.723757]], "positions": [[0.734023, 8.953065, 17.636769], [2.192359, 2.656803, 18.180301], [0.734113, 5.00729, 18.8843], [2.191161, 7.461528, 19.69299], [0.734153, 1.176878, 20.350951], [2.191804, 3.599378, 20.96614], [0.733303, 6.015121, 21.719673], [2.19218, 8.452075, 22.4112], [0.731597, 1.273951, 0.34473], [2.195433, 3.709144, 1.012669], [0.72943, 6.132577, 1.769604], [2.186746, 8.549472, 2.41857], [0.735322, 2.254117, 3.062533], [2.201889, 4.713007, 3.818918], [0.737586, 7.056587, 4.568223], [2.213159, 0.768544, 5.145395], [2.193195, 6.565679, 16.99601], [0.735116, 2.217457, 15.754517], [2.192165, 4.588044, 15.084124], [0.735575, 7.059755, 14.583749], [2.194096, 0.659136, 13.862794], [0.734294, 3.071136, 13.03568], [2.193868, 5.582391, 12.411293], [0.735714, 8.02684, 11.797549], [2.193328, 1.65078, 10.957379], [0.733504, 4.082047, 10.379685], [2.195242, 6.60728, 9.742465], [0.728764, 9.009218, 8.886107], [2.194134, 2.601728, 8.16063], [0.753192, 5.077243, 7.73821], [2.191679, 7.454104, 6.996059], [0.766734, 3.223224, 5.737438], [3.650676, 8.953569, 17.632983], [5.108994, 2.656803, 18.180301], [3.650676, 5.00689, 18.883419], [5.110192, 7.461528, 19.69299], [3.650676, 1.177708, 20.347275], [5.109549, 3.599378, 20.96614], [3.650676, 6.019592, 21.707303], [5.109172, 8.452075, 22.4112], [3.650676, 1.272294, 0.341898], [5.10592, 3.709144, 1.012669], [3.650676, 6.136481, 1.763732], [5.114607, 8.549472, 2.41857], [3.650676, 2.252725, 3.048831], [5.099464, 4.713007, 3.818918], [3.650676, 7.056026, 4.567901], [5.088194, 0.768544, 5.145395], [5.108158, 6.565679, 16.99601], [3.650676, 2.220711, 15.752755], [5.109188, 4.588044, 15.084124], [3.650676, 7.059951, 14.582161], [5.107257, 0.659136, 13.862794], [3.650676, 3.076631, 13.030686], [5.107485, 5.582391, 12.411293], [3.650676, 8.026436, 11.79328], [5.108025, 1.65078, 10.957379], [3.650676, 4.090392, 10.364812], [5.106111, 6.60728, 9.742465], [3.650676, 9.01578, 8.882989], [5.107219, 2.601728, 8.16063], [3.650676, 5.092729, 7.706788], [5.109674, 7.454104, 6.996059], [3.650676, 3.177477, 5.743535], [6.56733, 8.953065, 17.636769], [8.025157, 2.65678, 18.180744], [6.56724, 5.00729, 18.8843], [8.025157, 7.456057, 19.690932], [6.567199, 1.176878, 20.350951], [8.025157, 3.600392, 20.967445], [6.56805, 6.015121, 21.719673], [8.025157, 8.449294, 22.405084], [6.569756, 1.273951, 0.34473], [8.025157, 3.703634, 1.026848], [6.571923, 6.132577, 1.769604], [8.025157, 8.557222, 2.432309], [6.566031, 2.254117, 3.062533], [8.025157, 4.716525, 3.840306], [6.563767, 7.056587, 4.568223], [8.025157, 0.79682, 5.320784], [8.025157, 6.566055, 16.994085], [6.566237, 2.217457, 15.754517], [8.025157, 4.58539, 15.087917], [6.565778, 7.059755, 14.583749], [8.025157, 0.656451, 13.866678], [6.567059, 3.071136, 13.03568], [8.025157, 5.581818, 12.422424], [6.565639, 8.02684, 11.797549], [8.025157, 1.648039, 10.95686], [6.567849, 4.082047, 10.379685], [8.025157, 6.59197, 9.763559], [6.572589, 9.009218, 8.886107], [8.025157, 2.607848, 8.142522], [6.548161, 5.077243, 7.73821], [8.025157, 7.360808, 7.025475], [6.534619, 3.223224, 5.737438]]}, "relaxed_by_dft_angstrom": {"symbols": ["Au", "Au", "Au", "Au", "Au", "Au", "Au", "Au", "Au", "Au", "Au", "Au", "Au", "Au", "Au", "Au", "Au", "Au", "Au", "Au", "Au", "Au", "Au", "Au", "Au", "Au", "Au", "Au", "Au", "Au", "Au", "Au", "Au", "Au", "Au", "Au", "Au", "Au", "Au", "Au", "Au", "Au", "Au", "Au", "Au", "Au", "Au", "Au", "Au", "Au", "Au", "Au", "Au", "Au", "Au", "Au", "Au", "Au", "Au", "Au", "Au", "Au", "Au", "Au", "Au", "Au", "Au", "Au", "Au", "Au", "Au", "Au", "Au", "Au", "Au", "Au", "Au", "Au", "Au", "Hg", "Au", "Au", "Au", "Au", "Au", "Au", "Au", "Au", "Au", "Au", "Au", "Au", "Au", "Au", "Au", "Au"], "cell": [[8.748961, 0.0, 0.0], [0.0, 8.748961, 0.0], [0.0, 0.874896, 22.723757]], "positions": [[0.734591, 8.954667, 17.637491], [2.192037, 2.657338, 18.183528], [0.734347, 5.008401, 18.883357], [2.1906, 7.459783, 19.694129], [0.733912, 1.173984, 20.352751], [2.191789, 3.600355, 20.963307], [0.733222, 6.013025, 21.721822], [2.192593, 8.447711, 22.409017], [0.732472, 1.282484, 0.335954], [2.195419, 3.715703, 1.015771], [0.729833, 6.132699, 1.775549], [2.18603, 8.553578, 2.400605], [0.735539, 2.256628, 3.057051], [2.201548, 4.710282, 3.830641], [0.7366, 7.055804, 4.562572], [2.208251, 0.759023, 5.13087], [2.193305, 6.56711, 16.996383], [0.735854, 2.222487, 15.757714], [2.192585, 4.591546, 15.080319], [0.735693, 7.06235, 14.585258], [2.193688, 0.660702, 13.868194], [0.734512, 3.072954, 13.037213], [2.19355, 5.582296, 12.407712], [0.735796, 8.025011, 11.802344], [2.193351, 1.650363, 10.963695], [0.734497, 4.082582, 10.378069], [2.194905, 6.605068, 9.738395], [0.728762, 9.007085, 8.89819], [2.194483, 2.601672, 8.16838], [0.747946, 5.078304, 7.731225], [2.190774, 7.45613, 6.994672], [0.765688, 3.201426, 5.744957], [3.650676, 8.954317, 17.636008], [5.109316, 2.657338, 18.183528], [3.650676, 5.007564, 18.882776], [5.110752, 7.459783, 19.694129], [3.650676, 1.17412, 20.350234], [5.109564, 3.600355, 20.963307], [3.650676, 6.016324, 21.710291], [5.10876, 8.447711, 22.409017], [3.650676, 1.280921, 0.336058], [5.105934, 3.715703, 1.015771], [3.650676, 6.137519, 1.770326], [5.115323, 8.553578, 2.400605], [3.650676, 2.255577, 3.047757], [5.099805, 4.710282, 3.830641], [3.650676, 7.054976, 4.56361], [5.093102, 0.759023, 5.13087], [5.108047, 6.56711, 16.996383], [3.650676, 2.224253, 15.757387], [5.108768, 4.591546, 15.080319], [3.650676, 7.061597, 14.581898], [5.107665, 0.660702, 13.868194], [3.650676, 3.076198, 13.032231], [5.107803, 5.582296, 12.407712], [3.650676, 8.025495, 11.796973], [5.108002, 1.650363, 10.963695], [3.650676, 4.090258, 10.365096], [5.106448, 6.605068, 9.738395], [3.650676, 9.012195, 8.890736], [5.10687, 2.601672, 8.16838], [3.650676, 5.090975, 7.704041], [5.110578, 7.45613, 6.994672], [3.650676, 3.161053, 5.749458], [6.566762, 8.954667, 17.637491], [8.025157, 2.657056, 18.182303], [6.567005, 5.008401, 18.883357], [8.025157, 7.454617, 19.691236], [6.567441, 1.173984, 20.352751], [8.025157, 3.601898, 20.963836], [6.568131, 6.013025, 21.721822], [8.025157, 8.444121, 22.40159], [6.568881, 1.282484, 0.335954], [8.025157, 3.710006, 1.029463], [6.57152, 6.132699, 1.775549], [8.025157, 8.560601, 2.410879], [6.565814, 2.256628, 3.057051], [8.025157, 4.711514, 3.851089], [6.564752, 7.055804, 4.562572], [8.025157, 0.793499, 5.299066], [8.025157, 6.568425, 16.99506], [6.565499, 2.222487, 15.757714], [8.025157, 4.588956, 15.085877], [6.56566, 7.06235, 14.585258], [8.025157, 0.659047, 13.871473], [6.56684, 3.072954, 13.037213], [8.025157, 5.581623, 12.419619], [6.565557, 8.025011, 11.802344], [8.025157, 1.649723, 10.96559], [6.566855, 4.082582, 10.378069], [8.025157, 6.592798, 9.758881], [6.57259, 9.007085, 8.89819], [8.025157, 2.607469, 8.154277], [6.553406, 5.078304, 7.731225], [8.025157, 7.379892, 7.018237], [6.535665, 3.201426, 5.744957]]}}, {"cell": "Σ9(221) tilt boundary with one Hg", "site": "in place of one Au, 0.2 Å from site 4, with like sites only 2.92 Å apart, 12 neighbours at 2.86–3.41 Å and the next at 3.93", "energy_from_the_grain_eV": -0.169, "k_mesh": [4, 4, 2], "energy_eV": -1264357.9348495214, "stress_GPa": [[1.6402, -0.0, -0.0], [-0.0, 0.58, 0.0052], [-0.0, 0.0052, -0.1814]], "total_site_moment_bohr_magnetons": 0.0, "start_made_by": "relaxation in the learned potential PET-OMat", "start_angstrom": {"symbols": ["Au", "Au", "Au", "Au", "Au", "Au", "Au", "Au", "Au", "Au", "Au", "Au", "Au", "Au", "Au", "Au", "Au", "Au", "Au", "Au", "Au", "Au", "Au", "Au", "Au", "Au", "Au", "Au", "Hg", "Au", "Au", "Au", "Au", "Au", "Au", "Au", "Au", "Au", "Au", "Au", "Au", "Au", "Au", "Au", "Au", "Au", "Au", "Au", "Au", "Au", "Au", "Au", "Au", "Au", "Au", "Au", "Au", "Au", "Au", "Au", "Au", "Au", "Au", "Au", "Au", "Au", "Au", "Au", "Au", "Au", "Au", "Au", "Au", "Au", "Au", "Au", "Au", "Au", "Au", "Au", "Au", "Au", "Au", "Au", "Au", "Au", "Au", "Au", "Au", "Au", "Au", "Au", "Au", "Au", "Au", "Au"], "cell": [[8.748961, 0.0, 0.0], [0.0, 8.748961, 0.0], [0.0, 0.874896, 22.723757]], "positions": [[0.734373, 8.957923, 17.640425], [2.192516, 2.661149, 18.182527], [0.734857, 5.011399, 18.8863], [2.192516, 7.462142, 19.699215], [0.734673, 1.178603, 20.352693], [2.192516, 3.603543, 20.967108], [0.734151, 6.016837, 21.721895], [2.192516, 8.448587, 22.413839], [0.734813, 1.277691, 0.339153], [2.192516, 3.712221, 1.024331], [0.735252, 6.132263, 1.779863], [2.192516, 8.548505, 2.41276], [0.73527, 2.256499, 3.045176], [2.192516, 4.725519, 3.848526], [0.734841, 7.068017, 4.580807], [2.192516, 0.76928, 5.136564], [2.192516, 6.574456, 16.99914], [0.733303, 2.221404, 15.757599], [2.192516, 4.589907, 15.096721], [0.732652, 7.058088, 14.583696], [2.192516, 0.653428, 13.877979], [0.733911, 3.079144, 13.041302], [2.192516, 5.568924, 12.419387], [0.734348, 8.008153, 11.803799], [2.192516, 1.645322, 10.991527], [0.733571, 4.085474, 10.361483], [2.192516, 6.556666, 9.739764], [0.715617, 8.963348, 8.955431], [2.192516, 2.501393, 8.077623], [0.725336, 5.097141, 7.682019], [2.192516, 7.468961, 7.011957], [0.709, 3.182959, 5.709713], [3.65066, 8.957923, 17.640425], [5.108777, 2.66119, 18.183383], [3.650176, 5.011399, 18.8863], [5.109048, 7.463008, 19.699482], [3.65036, 1.178603, 20.352693], [5.10892, 3.602894, 20.966868], [3.650882, 6.016837, 21.721895], [5.108309, 8.450885, 22.413504], [3.65022, 1.277691, 0.339153], [5.109188, 3.711135, 1.024848], [3.649781, 6.132263, 1.779863], [5.108397, 8.55274, 2.411316], [3.649762, 2.256499, 3.045176], [5.116747, 4.73015, 3.840413], [3.650191, 7.068017, 4.580807], [5.107427, 0.76684, 5.136153], [5.107367, 6.571819, 17.001753], [3.65173, 2.221404, 15.757599], [5.108825, 4.591825, 15.094627], [3.652381, 7.058088, 14.583696], [5.108603, 0.660795, 13.867429], [3.651122, 3.079144, 13.041302], [5.114021, 5.578983, 12.421364], [3.650685, 8.008153, 11.803799], [5.109678, 1.65997, 10.976022], [3.651462, 4.085474, 10.361483], [5.118959, 6.572957, 9.742866], [3.669416, 8.963348, 8.955431], [5.119288, 2.608476, 8.159348], [3.659697, 5.097141, 7.682019], [5.113587, 7.478808, 7.005869], [3.676033, 3.182959, 5.709713], [6.566997, 8.957014, 17.637946], [8.025216, 2.66119, 18.183383], [6.566997, 5.01169, 18.885888], [8.024946, 7.463008, 19.699482], [6.566997, 1.178358, 20.351038], [8.025074, 3.602894, 20.966868], [6.566997, 6.01589, 21.720578], [8.025685, 8.450885, 22.413504], [6.566997, 1.278811, 0.339326], [8.024806, 3.711135, 1.024848], [6.566997, 6.136455, 1.772038], [8.025596, 8.55274, 2.411316], [6.566997, 2.259375, 3.053527], [8.017247, 4.73015, 3.840413], [6.566997, 7.076257, 4.572849], [8.026566, 0.76684, 5.136153], [8.026626, 6.571819, 17.001753], [6.566997, 2.222797, 15.75756], [8.025169, 4.591825, 15.094627], [6.566997, 7.068619, 14.59329], [8.025391, 0.660795, 13.867429], [6.566997, 3.083453, 13.039748], [8.019973, 5.578983, 12.421364], [6.566997, 8.024151, 11.798633], [8.024316, 1.65997, 10.976022], [6.566997, 4.0878, 10.358529], [8.015034, 6.572957, 9.742866], [6.566997, 9.013796, 8.91357], [8.014706, 2.608476, 8.159348], [6.566997, 5.100133, 7.680726], [8.020406, 7.478808, 7.005869], [6.566997, 3.162244, 5.740218]]}, "relaxed_by_dft_angstrom": {"symbols": ["Au", "Au", "Au", "Au", "Au", "Au", "Au", "Au", "Au", "Au", "Au", "Au", "Au", "Au", "Au", "Au", "Au", "Au", "Au", "Au", "Au", "Au", "Au", "Au", "Au", "Au", "Au", "Au", "Hg", "Au", "Au", "Au", "Au", "Au", "Au", "Au", "Au", "Au", "Au", "Au", "Au", "Au", "Au", "Au", "Au", "Au", "Au", "Au", "Au", "Au", "Au", "Au", "Au", "Au", "Au", "Au", "Au", "Au", "Au", "Au", "Au", "Au", "Au", "Au", "Au", "Au", "Au", "Au", "Au", "Au", "Au", "Au", "Au", "Au", "Au", "Au", "Au", "Au", "Au", "Au", "Au", "Au", "Au", "Au", "Au", "Au", "Au", "Au", "Au", "Au", "Au", "Au", "Au", "Au", "Au", "Au"], "cell": [[8.748961, 0.0, 0.0], [0.0, 8.748961, 0.0], [0.0, 0.874896, 22.723757]], "positions": [[0.734373, 8.957923, 17.640425], [2.192516, 2.661149, 18.182527], [0.734857, 5.011399, 18.8863], [2.192516, 7.462142, 19.699215], [0.734673, 1.178603, 20.352693], [2.192516, 3.603543, 20.967108], [0.734151, 6.016837, 21.721895], [2.192516, 8.448587, 22.413839], [0.734813, 1.277691, 0.339153], [2.192516, 3.712221, 1.024331], [0.735252, 6.132263, 1.779863], [2.192516, 8.548505, 2.41276], [0.73527, 2.256499, 3.045176], [2.192516, 4.725519, 3.848526], [0.734841, 7.068017, 4.580807], [2.192516, 0.76928, 5.136564], [2.192516, 6.574456, 16.99914], [0.733303, 2.221404, 15.757599], [2.192516, 4.589907, 15.096721], [0.732652, 7.058088, 14.583696], [2.192516, 0.653428, 13.877979], [0.733911, 3.079144, 13.041302], [2.192516, 5.568924, 12.419387], [0.734348, 8.008153, 11.803799], [2.192516, 1.645322, 10.991527], [0.733571, 4.085474, 10.361483], [2.192516, 6.556666, 9.739764], [0.715617, 8.963348, 8.955431], [2.192516, 2.501393, 8.077623], [0.725336, 5.097141, 7.682019], [2.192516, 7.468961, 7.011957], [0.709, 3.182959, 5.709713], [3.65066, 8.957923, 17.640425], [5.108777, 2.66119, 18.183383], [3.650176, 5.011399, 18.8863], [5.109048, 7.463008, 19.699482], [3.65036, 1.178603, 20.352693], [5.10892, 3.602894, 20.966868], [3.650882, 6.016837, 21.721895], [5.108309, 8.450885, 22.413504], [3.65022, 1.277691, 0.339153], [5.109188, 3.711135, 1.024848], [3.649781, 6.132263, 1.779863], [5.108397, 8.55274, 2.411316], [3.649762, 2.256499, 3.045176], [5.116747, 4.73015, 3.840413], [3.650191, 7.068017, 4.580807], [5.107427, 0.76684, 5.136153], [5.107367, 6.571819, 17.001753], [3.65173, 2.221404, 15.757599], [5.108825, 4.591825, 15.094627], [3.652381, 7.058088, 14.583696], [5.108603, 0.660795, 13.867429], [3.651122, 3.079144, 13.041302], [5.114021, 5.578983, 12.421364], [3.650685, 8.008153, 11.803799], [5.109678, 1.65997, 10.976022], [3.651462, 4.085474, 10.361483], [5.118959, 6.572957, 9.742866], [3.669416, 8.963348, 8.955431], [5.119288, 2.608476, 8.159348], [3.659697, 5.097141, 7.682019], [5.113587, 7.478808, 7.005869], [3.676033, 3.182959, 5.709713], [6.566997, 8.957014, 17.637946], [8.025216, 2.66119, 18.183383], [6.566997, 5.01169, 18.885888], [8.024946, 7.463008, 19.699482], [6.566997, 1.178358, 20.351038], [8.025074, 3.602894, 20.966868], [6.566997, 6.01589, 21.720578], [8.025685, 8.450885, 22.413504], [6.566997, 1.278811, 0.339326], [8.024806, 3.711135, 1.024848], [6.566997, 6.136455, 1.772038], [8.025596, 8.55274, 2.411316], [6.566997, 2.259375, 3.053527], [8.017247, 4.73015, 3.840413], [6.566997, 7.076257, 4.572849], [8.026566, 0.76684, 5.136153], [8.026626, 6.571819, 17.001753], [6.566997, 2.222797, 15.75756], [8.025169, 4.591825, 15.094627], [6.566997, 7.068619, 14.59329], [8.025391, 0.660795, 13.867429], [6.566997, 3.083453, 13.039748], [8.019973, 5.578983, 12.421364], [6.566997, 8.024151, 11.798633], [8.024316, 1.65997, 10.976022], [6.566997, 4.0878, 10.358529], [8.015034, 6.572957, 9.742866], [6.566997, 9.013796, 8.91357], [8.014706, 2.608476, 8.159348], [6.566997, 5.100133, 7.680726], [8.020406, 7.478808, 7.005869], [6.566997, 3.162244, 5.740218]]}}, {"cell": "Σ9(221) tilt boundary with one Hg", "site": "in place of one Au, 0.1 Å from site 6, with like sites only 2.92 Å apart, 11 neighbours at 2.86–3.12 Å and the next at 3.98", "energy_from_the_grain_eV": -0.126, "k_mesh": [4, 4, 2], "energy_eV": -1264357.8932752714, "stress_GPa": [[1.6163, -0.0, -0.0], [-0.0, 0.4707, -0.03], [-0.0, -0.03, -0.1274]], "total_site_moment_bohr_magnetons": 0.0, "start_made_by": "relaxation in the learned potential PET-OMat", "start_angstrom": {"symbols": ["Au", "Au", "Au", "Au", "Au", "Au", "Au", "Au", "Au", "Au", "Au", "Au", "Au", "Au", "Au", "Au", "Au", "Au", "Au", "Au", "Au", "Au", "Au", "Au", "Au", "Au", "Au", "Au", "Au", "Au", "Au", "Au", "Au", "Au", "Au", "Au", "Au", "Au", "Au", "Au", "Au", "Au", "Au", "Au", "Au", "Au", "Au", "Au", "Au", "Au", "Au", "Au", "Au", "Au", "Au", "Au", "Au", "Au", "Au", "Au", "Au", "Au", "Au", "Au", "Au", "Au", "Hg", "Au", "Au", "Au", "Au", "Au", "Au", "Au", "Au", "Au", "Au", "Au", "Au", "Au", "Au", "Au", "Au", "Au", "Au", "Au", "Au", "Au", "Au", "Au", "Au", "Au", "Au", "Au", "Au", "Au"], "cell": [[8.748961, 0.0, 0.0], [0.0, 8.748961, 0.0], [0.0, 0.874896, 22.723757]], "positions": [[0.757839, 8.962052, 17.637839], [2.192516, 2.669443, 18.18201], [0.740386, 5.013673, 18.878549], [2.192516, 7.454858, 19.70073], [0.744104, 1.170421, 20.376015], [2.192516, 3.59847, 20.975624], [0.730594, 6.001748, 21.724901], [2.192516, 8.421819, 22.428965], [0.740195, 1.252366, 0.36532], [2.192516, 3.689226, 1.032889], [0.734635, 6.098568, 1.794648], [2.192516, 8.518596, 2.428187], [0.734711, 2.242384, 3.067923], [2.192516, 4.692926, 3.875889], [0.733132, 7.042923, 4.583144], [2.192516, 0.74786, 5.135874], [2.192516, 6.567164, 16.980947], [0.732447, 2.232023, 15.749706], [2.192516, 4.596315, 15.071633], [0.743244, 7.070054, 14.544044], [2.192516, 0.679366, 13.851511], [0.731972, 3.093949, 13.029077], [2.192516, 5.591541, 12.390908], [0.733376, 8.039898, 11.778023], [2.192516, 1.67185, 10.965506], [0.733534, 4.105918, 10.353259], [2.192516, 6.609507, 9.724675], [0.733768, 9.033454, 8.89742], [2.192516, 2.628193, 8.174883], [0.734376, 5.101694, 7.681078], [2.192516, 7.471287, 7.008123], [0.733522, 3.135274, 5.762979], [3.627194, 8.962052, 17.637839], [5.080915, 2.610011, 18.205552], [3.644647, 5.013673, 18.878549], [5.101992, 7.471328, 19.701193], [3.640929, 1.170421, 20.376015], [5.102969, 3.589064, 20.986611], [3.654438, 6.001748, 21.724901], [5.110882, 8.4276, 22.429669], [3.644837, 1.252366, 0.36532], [5.109049, 3.691121, 1.037847], [3.650398, 6.098568, 1.794648], [5.109177, 8.526608, 2.418517], [3.650322, 2.242384, 3.067923], [5.108122, 4.69281, 3.874939], [3.651901, 7.042923, 4.583144], [5.109137, 0.7464, 5.133464], [5.080959, 6.634639, 16.95806], [3.652585, 2.232023, 15.749706], [5.107969, 4.609299, 15.084491], [3.641788, 7.070054, 14.544044], [5.110927, 0.67486, 13.86062], [3.65306, 3.093949, 13.029077], [5.109284, 5.591181, 12.397004], [3.651656, 8.039898, 11.778023], [5.110393, 1.671849, 10.969304], [3.651499, 4.105918, 10.353259], [5.10913, 6.609291, 9.72746], [3.651265, 9.033454, 8.89742], [5.108973, 2.629255, 8.17673], [3.650657, 5.101694, 7.681078], [5.108919, 7.471925, 7.009811], [3.65151, 3.135274, 5.762979], [6.566997, 8.961631, 17.64189], [8.053078, 2.610011, 18.205552], [6.566997, 4.983759, 18.769295], [8.032002, 7.471328, 19.701193], [6.566997, 1.169119, 20.372194], [8.031024, 3.589064, 20.986611], [6.566997, 6.001877, 21.722869], [8.023112, 8.4276, 22.429669], [6.566997, 1.261698, 0.358025], [8.024944, 3.691121, 1.037847], [6.566997, 6.102872, 1.801611], [8.024817, 8.526608, 2.418517], [6.566997, 2.242414, 3.068269], [8.025871, 4.69281, 3.874939], [6.566997, 7.04277, 4.585469], [8.024857, 0.7464, 5.133464], [8.053034, 6.634639, 16.95806], [6.566997, 2.239595, 15.766208], [8.026024, 4.609299, 15.084491], [6.566997, 7.070973, 14.556619], [8.023067, 0.67486, 13.86062], [6.566997, 3.095402, 13.039813], [8.02471, 5.591181, 12.397004], [6.566997, 8.038056, 11.783744], [8.0236, 1.671849, 10.969304], [6.566997, 4.105546, 10.357452], [8.024864, 6.609291, 9.72746], [6.566997, 9.032937, 8.898956], [8.025021, 2.629255, 8.17673], [6.566997, 5.101442, 7.683324], [8.025075, 7.471925, 7.009811], [6.566997, 3.1359, 5.763145]]}, "relaxed_by_dft_angstrom": {"symbols": ["Au", "Au", "Au", "Au", "Au", "Au", "Au", "Au", "Au", "Au", "Au", "Au", "Au", "Au", "Au", "Au", "Au", "Au", "Au", "Au", "Au", "Au", "Au", "Au", "Au", "Au", "Au", "Au", "Au", "Au", "Au", "Au", "Au", "Au", "Au", "Au", "Au", "Au", "Au", "Au", "Au", "Au", "Au", "Au", "Au", "Au", "Au", "Au", "Au", "Au", "Au", "Au", "Au", "Au", "Au", "Au", "Au", "Au", "Au", "Au", "Au", "Au", "Au", "Au", "Au", "Au", "Hg", "Au", "Au", "Au", "Au", "Au", "Au", "Au", "Au", "Au", "Au", "Au", "Au", "Au", "Au", "Au", "Au", "Au", "Au", "Au", "Au", "Au", "Au", "Au", "Au", "Au", "Au", "Au", "Au", "Au"], "cell": [[8.748961, 0.0, 0.0], [0.0, 8.748961, 0.0], [0.0, 0.874896, 22.723757]], "positions": [[0.757839, 8.962052, 17.637839], [2.192516, 2.669443, 18.18201], [0.740386, 5.013673, 18.878549], [2.192516, 7.454858, 19.70073], [0.744104, 1.170421, 20.376015], [2.192516, 3.59847, 20.975624], [0.730594, 6.001748, 21.724901], [2.192516, 8.421819, 22.428965], [0.740195, 1.252366, 0.36532], [2.192516, 3.689226, 1.032889], [0.734635, 6.098568, 1.794648], [2.192516, 8.518596, 2.428187], [0.734711, 2.242384, 3.067923], [2.192516, 4.692926, 3.875889], [0.733132, 7.042923, 4.583144], [2.192516, 0.74786, 5.135874], [2.192516, 6.567164, 16.980947], [0.732447, 2.232023, 15.749706], [2.192516, 4.596315, 15.071633], [0.743244, 7.070054, 14.544044], [2.192516, 0.679366, 13.851511], [0.731972, 3.093949, 13.029077], [2.192516, 5.591541, 12.390908], [0.733376, 8.039898, 11.778023], [2.192516, 1.67185, 10.965506], [0.733534, 4.105918, 10.353259], [2.192516, 6.609507, 9.724675], [0.733768, 9.033454, 8.89742], [2.192516, 2.628193, 8.174883], [0.734376, 5.101694, 7.681078], [2.192516, 7.471287, 7.008123], [0.733522, 3.135274, 5.762979], [3.627194, 8.962052, 17.637839], [5.080915, 2.610011, 18.205552], [3.644647, 5.013673, 18.878549], [5.101992, 7.471328, 19.701193], [3.640929, 1.170421, 20.376015], [5.102969, 3.589064, 20.986611], [3.654438, 6.001748, 21.724901], [5.110882, 8.4276, 22.429669], [3.644837, 1.252366, 0.36532], [5.109049, 3.691121, 1.037847], [3.650398, 6.098568, 1.794648], [5.109177, 8.526608, 2.418517], [3.650322, 2.242384, 3.067923], [5.108122, 4.69281, 3.874939], [3.651901, 7.042923, 4.583144], [5.109137, 0.7464, 5.133464], [5.080959, 6.634639, 16.95806], [3.652585, 2.232023, 15.749706], [5.107969, 4.609299, 15.084491], [3.641788, 7.070054, 14.544044], [5.110927, 0.67486, 13.86062], [3.65306, 3.093949, 13.029077], [5.109284, 5.591181, 12.397004], [3.651656, 8.039898, 11.778023], [5.110393, 1.671849, 10.969304], [3.651499, 4.105918, 10.353259], [5.10913, 6.609291, 9.72746], [3.651265, 9.033454, 8.89742], [5.108973, 2.629255, 8.17673], [3.650657, 5.101694, 7.681078], [5.108919, 7.471925, 7.009811], [3.65151, 3.135274, 5.762979], [6.566997, 8.961631, 17.64189], [8.053078, 2.610011, 18.205552], [6.566997, 4.983759, 18.769295], [8.032002, 7.471328, 19.701193], [6.566997, 1.169119, 20.372194], [8.031024, 3.589064, 20.986611], [6.566997, 6.001877, 21.722869], [8.023112, 8.4276, 22.429669], [6.566997, 1.261698, 0.358025], [8.024944, 3.691121, 1.037847], [6.566997, 6.102872, 1.801611], [8.024817, 8.526608, 2.418517], [6.566997, 2.242414, 3.068269], [8.025871, 4.69281, 3.874939], [6.566997, 7.04277, 4.585469], [8.024857, 0.7464, 5.133464], [8.053034, 6.634639, 16.95806], [6.566997, 2.239595, 15.766208], [8.026024, 4.609299, 15.084491], [6.566997, 7.070973, 14.556619], [8.023067, 0.67486, 13.86062], [6.566997, 3.095402, 13.039813], [8.02471, 5.591181, 12.397004], [6.566997, 8.038056, 11.783744], [8.0236, 1.671849, 10.969304], [6.566997, 4.105546, 10.357452], [8.024864, 6.609291, 9.72746], [6.566997, 9.032937, 8.898956], [8.025021, 2.629255, 8.17673], [6.566997, 5.101442, 7.683324], [8.025075, 7.471925, 7.009811], [6.566997, 3.1359, 5.763145]]}}, {"cell": "clean Σ11(113) tilt boundary", "k_mesh": [4, 4, 2], "energy_eV": -1263695.1050534805, "stress_GPa": [[1.6013, 0.0228, -0.0602], [0.0228, 1.009, -0.0839], [-0.0602, -0.0839, 0.1366]], "total_site_moment_bohr_magnetons": 0.0, "start_made_by": "relaxation in the learned potential PET-OMat", "start_angstrom": {"symbols": ["Au", "Au", "Au", "Au", "Au", "Au", "Au", "Au", "Au", "Au", "Au", "Au", "Au", "Au", "Au", "Au", "Au", "Au", "Au", "Au", "Au", "Au", "Au", "Au", "Au", "Au", "Au", "Au", "Au", "Au", "Au", "Au", "Au", "Au", "Au", "Au", "Au", "Au", "Au", "Au", "Au", "Au", "Au", "Au", "Au", "Au", "Au", "Au", "Au", "Au", "Au", "Au", "Au", "Au", "Au", "Au", "Au", "Au", "Au", "Au", "Au", "Au", "Au", "Au", "Au", "Au", "Au", "Au", "Au", "Au", "Au", "Au", "Au", "Au", "Au", "Au", "Au", "Au", "Au", "Au", "Au", "Au", "Au", "Au", "Au", "Au", "Au", "Au", "Au", "Au", "Au", "Au", "Au", "Au", "Au", "Au"], "cell": [[8.748961, 0.0, -0.0], [0.0, 9.672341, 0.0], [-1.45816, 0.322411, 20.203903]], "positions": [[1.474496, 0.889188, 15.903014], [1.472455, 3.501271, 17.052538], [0.012107, 1.27836, 18.371809], [0.009896, 3.880504, 19.562474], [2.925532, 1.340649, 0.649553], [2.923322, 3.942793, 1.840217], [1.462973, 1.719882, 3.159488], [1.460933, 4.331966, 4.309012], [0.013176, 3.117841, 14.535569], [1.46879, 0.89803, 13.159774], [1.469209, 3.515287, 12.022887], [0.009664, 1.307419, 10.686783], [2.925765, 3.913735, 9.525243], [1.46622, 1.705866, 8.18914], [1.466639, 4.323123, 7.052253], [2.922253, 2.103312, 5.676458], [2.932656, 5.725358, 15.903014], [2.930615, 8.337442, 17.052538], [1.470267, 6.114531, 18.371809], [1.468057, 8.716675, 19.562474], [4.383692, 6.17682, 0.649553], [4.381482, 8.778964, 1.840217], [2.921134, 6.556053, 3.159488], [2.919093, 9.168136, 4.309012], [1.471336, 7.954012, 14.535569], [2.92695, 5.734201, 13.159774], [2.927369, 8.351458, 12.022887], [1.467824, 6.143589, 10.686783], [4.383925, 8.749905, 9.525243], [2.92438, 6.542037, 8.18914], [2.924799, 9.159294, 7.052253], [4.380413, 6.939483, 5.676458], [4.390816, 0.889188, 15.903014], [4.388776, 3.501271, 17.052538], [2.928428, 1.27836, 18.371809], [2.926217, 3.880504, 19.562474], [5.841853, 1.340649, 0.649553], [5.839642, 3.942793, 1.840217], [4.379294, 1.719882, 3.159488], [4.377253, 4.331966, 4.309012], [2.929496, 3.117841, 14.535569], [4.38511, 0.89803, 13.159774], [4.385529, 3.515287, 12.022887], [2.925984, 1.307419, 10.686783], [5.842086, 3.913735, 9.525243], [4.382541, 1.705866, 8.18914], [4.382959, 4.323123, 7.052253], [5.838574, 2.103312, 5.676458], [5.848977, 5.725358, 15.903014], [5.846936, 8.337442, 17.052538], [4.386588, 6.114531, 18.371809], [4.384377, 8.716675, 19.562474], [7.300013, 6.17682, 0.649553], [7.297802, 8.778964, 1.840217], [5.837454, 6.556053, 3.159488], [5.835413, 9.168136, 4.309012], [4.387656, 7.954012, 14.535569], [5.84327, 5.734201, 13.159774], [5.843689, 8.351458, 12.022887], [4.384144, 6.143589, 10.686783], [7.300246, 8.749905, 9.525243], [5.840701, 6.542037, 8.18914], [5.84112, 9.159294, 7.052253], [7.296734, 6.939483, 5.676458], [7.307137, 0.889188, 15.903014], [7.305096, 3.501271, 17.052538], [5.844748, 1.27836, 18.371809], [5.842537, 3.880504, 19.562474], [0.009212, 1.340649, 0.649553], [0.007001, 3.942793, 1.840217], [7.295614, 1.719882, 3.159488], [7.293574, 4.331966, 4.309012], [5.845817, 3.117841, 14.535569], [7.301431, 0.89803, 13.159774], [7.30185, 3.515287, 12.022887], [5.842305, 1.307419, 10.686783], [0.009445, 3.913735, 9.525243], [7.298861, 1.705866, 8.18914], [7.29928, 4.323123, 7.052253], [0.005933, 2.103312, 5.676458], [0.016336, 5.725358, 15.903014], [0.014295, 8.337442, 17.052538], [7.302908, 6.114531, 18.371809], [7.300698, 8.716675, 19.562474], [1.467372, 6.17682, 0.649553], [1.465161, 8.778964, 1.840217], [0.004813, 6.556053, 3.159488], [0.002772, 9.168136, 4.309012], [7.303977, 7.954012, 14.535569], [0.010629, 5.734201, 13.159774], [0.011048, 8.351458, 12.022887], [7.300465, 6.143589, 10.686783], [1.467605, 8.749905, 9.525243], [0.00806, 6.542037, 8.18914], [0.008479, 9.159294, 7.052253], [1.464093, 6.939483, 5.676458]]}, "relaxed_by_dft_angstrom": {"symbols": ["Au", "Au", "Au", "Au", "Au", "Au", "Au", "Au", "Au", "Au", "Au", "Au", "Au", "Au", "Au", "Au", "Au", "Au", "Au", "Au", "Au", "Au", "Au", "Au", "Au", "Au", "Au", "Au", "Au", "Au", "Au", "Au", "Au", "Au", "Au", "Au", "Au", "Au", "Au", "Au", "Au", "Au", "Au", "Au", "Au", "Au", "Au", "Au", "Au", "Au", "Au", "Au", "Au", "Au", "Au", "Au", "Au", "Au", "Au", "Au", "Au", "Au", "Au", "Au", "Au", "Au", "Au", "Au", "Au", "Au", "Au", "Au", "Au", "Au", "Au", "Au", "Au", "Au", "Au", "Au", "Au", "Au", "Au", "Au", "Au", "Au", "Au", "Au", "Au", "Au", "Au", "Au", "Au", "Au", "Au", "Au"], "cell": [[8.748961, 0.0, 0.0], [0.0, 9.672341, 0.0], [-1.45816, 0.322411, 20.203903]], "positions": [[1.462733, 0.82337, 15.901835], [1.465332, 3.448402, 17.048125], [0.008065, 1.247848, 18.374719], [0.009498, 3.867455, 19.557189], [2.92593, 1.353698, 0.654838], [2.927363, 3.973306, 1.837307], [1.470097, 1.772751, 3.163901], [1.472696, 4.397784, 4.310191], [0.010022, 3.039723, 14.536268], [1.473554, 0.843399, 13.15572], [1.470501, 3.47619, 12.028495], [0.010741, 1.298794, 10.679949], [2.924688, 3.92236, 9.532078], [1.464928, 1.744964, 8.183531], [1.461875, 4.377754, 7.056307], [2.925407, 2.181431, 5.675758], [2.920893, 5.65954, 15.901835], [2.923492, 8.284573, 17.048125], [1.466226, 6.084018, 18.374719], [1.467659, 8.703626, 19.557189], [4.384091, 6.189869, 0.654838], [4.385524, 8.809476, 1.837307], [2.928257, 6.608922, 3.163901], [2.930856, 9.233954, 4.310191], [1.468182, 7.875893, 14.536268], [2.931714, 5.67957, 13.15572], [2.928662, 8.31236, 12.028495], [1.468901, 6.134964, 10.679949], [4.382848, 8.75853, 9.532078], [2.923088, 6.581134, 8.183531], [2.920035, 9.213925, 7.056307], [4.383567, 7.017601, 5.675758], [4.379053, 0.82337, 15.901835], [4.381652, 3.448402, 17.048125], [2.924386, 1.247848, 18.374719], [2.925819, 3.867455, 19.557189], [5.842251, 1.353698, 0.654838], [5.843684, 3.973306, 1.837307], [4.386417, 1.772751, 3.163901], [4.389017, 4.397784, 4.310191], [2.926343, 3.039723, 14.536268], [4.389874, 0.843399, 13.15572], [4.386822, 3.47619, 12.028495], [2.927061, 1.298794, 10.679949], [5.841008, 3.92236, 9.532078], [4.381248, 1.744964, 8.183531], [4.378195, 4.377754, 7.056307], [5.841727, 2.181431, 5.675758], [5.837213, 5.65954, 15.901835], [5.839812, 8.284573, 17.048125], [4.382546, 6.084018, 18.374719], [4.383979, 8.703626, 19.557189], [7.300411, 6.189869, 0.654838], [7.301844, 8.809476, 1.837307], [5.844578, 6.608922, 3.163901], [5.847177, 9.233954, 4.310191], [4.384503, 7.875893, 14.536268], [5.848035, 5.67957, 13.15572], [5.844982, 8.31236, 12.028495], [4.385221, 6.134964, 10.679949], [7.299168, 8.75853, 9.532078], [5.839408, 6.581134, 8.183531], [5.836355, 9.213925, 7.056307], [7.299887, 7.017601, 5.675758], [7.295373, 0.82337, 15.901835], [7.297973, 3.448402, 17.048125], [5.840706, 1.247848, 18.374719], [5.842139, 3.867455, 19.557189], [0.00961, 1.353698, 0.654838], [0.011043, 3.973306, 1.837307], [7.302738, 1.772751, 3.163901], [7.305337, 4.397784, 4.310191], [5.842663, 3.039723, 14.536268], [7.306195, 0.843399, 13.15572], [7.303142, 3.47619, 12.028495], [5.843382, 1.298794, 10.679949], [0.008368, 3.92236, 9.532078], [7.297568, 1.744964, 8.183531], [7.294516, 4.377754, 7.056307], [0.009086, 2.181431, 5.675758], [0.004572, 5.65954, 15.901835], [0.007172, 8.284573, 17.048125], [7.298866, 6.084018, 18.374719], [7.300299, 8.703626, 19.557189], [1.46777, 6.189869, 0.654838], [1.469203, 8.809476, 1.837307], [0.011937, 6.608922, 3.163901], [0.014536, 9.233954, 4.310191], [7.300823, 7.875893, 14.536268], [0.015394, 5.67957, 13.15572], [0.012341, 8.31236, 12.028495], [7.301542, 6.134964, 10.679949], [1.466528, 8.75853, 9.532078], [0.006767, 6.581134, 8.183531], [0.003715, 9.213925, 7.056307], [1.467247, 7.017601, 5.675758]]}}, {"cell": "Σ11(113) tilt boundary with one Hg", "site": "in place of one Au, 0.0 Å from site 3, with like sites only 2.92 Å apart, 12 neighbours at 2.93–3.02 Å and the next at 4.12", "energy_from_the_grain_eV": -0.152, "k_mesh": [4, 4, 2], "energy_eV": -1264359.3755299472, "stress_GPa": [[1.3793, 0.0228, -0.0561], [0.0228, 0.7101, -0.0649], [-0.0561, -0.0649, -0.1944]], "total_site_moment_bohr_magnetons": 0.0, "start_made_by": "relaxation in the learned potential PET-OMat", "start_angstrom": {"symbols": ["Au", "Au", "Au", "Au", "Au", "Au", "Au", "Au", "Au", "Au", "Au", "Au", "Au", "Au", "Au", "Au", "Au", "Au", "Au", "Au", "Au", "Au", "Au", "Au", "Au", "Au", "Au", "Au", "Au", "Au", "Au", "Hg", "Au", "Au", "Au", "Au", "Au", "Au", "Au", "Au", "Au", "Au", "Au", "Au", "Au", "Au", "Au", "Au", "Au", "Au", "Au", "Au", "Au", "Au", "Au", "Au", "Au", "Au", "Au", "Au", "Au", "Au", "Au", "Au", "Au", "Au", "Au", "Au", "Au", "Au", "Au", "Au", "Au", "Au", "Au", "Au", "Au", "Au", "Au", "Au", "Au", "Au", "Au", "Au", "Au", "Au", "Au", "Au", "Au", "Au", "Au", "Au", "Au", "Au", "Au", "Au"], "cell": [[8.748961, 0.0, 0.0], [0.0, 9.672341, 0.0], [-1.45816, 0.322411, 20.203903]], "positions": [[1.466396, 0.811166, 15.905765], [1.464048, 3.435406, 17.052097], [0.01033, 1.242801, 18.376882], [0.008365, 3.864388, 19.556393], [2.923634, 1.354012, 0.655038], [2.923774, 3.975082, 1.833242], [1.462079, 1.803943, 3.162599], [1.471674, 4.427415, 4.313696], [0.009109, 3.02992, 14.543948], [1.472946, 0.838259, 13.161138], [1.473659, 3.472093, 12.040329], [0.014933, 1.305447, 10.687613], [2.926618, 3.922316, 9.545767], [1.465603, 1.775721, 8.194649], [1.463392, 4.406642, 7.060674], [2.922675, 2.195782, 5.681602], [2.916746, 5.64764, 15.908164], [2.925636, 8.273782, 17.051656], [1.467819, 6.077513, 18.376566], [1.470939, 8.703195, 19.559226], [4.383555, 6.185673, 0.645573], [4.383299, 8.809411, 1.842081], [2.917417, 6.618673, 3.13637], [2.908131, 9.261659, 4.309253], [1.468883, 7.868136, 14.543674], [2.936422, 5.672995, 13.16615], [2.931852, 8.308553, 12.03673], [1.46862, 6.136228, 10.704071], [4.388609, 8.754369, 9.538758], [2.916274, 6.589005, 8.218179], [2.910676, 9.241541, 7.069621], [4.384586, 7.00802, 5.67921], [4.382123, 0.810529, 15.906436], [4.379705, 3.43561, 17.049764], [2.925931, 1.239446, 18.37662], [2.925347, 3.860265, 19.556658], [5.840456, 1.35419, 0.654982], [5.845225, 3.97583, 1.832826], [4.382235, 1.76931, 3.158689], [4.387515, 4.379902, 4.299771], [2.925271, 3.028658, 14.54298], [4.389928, 0.83596, 13.161619], [4.390182, 3.468282, 12.038784], [2.931303, 1.296593, 10.688907], [5.848063, 3.922555, 9.545542], [4.386955, 1.738934, 8.19959], [4.38077, 4.359673, 7.076137], [5.841762, 2.195236, 5.681385], [5.832298, 5.647462, 15.906415], [5.841937, 8.275024, 17.051242], [4.381967, 6.078186, 18.373884], [4.384729, 8.702594, 19.559525], [7.304643, 6.194679, 0.639681], [7.304203, 8.823198, 1.834624], [5.854158, 6.619685, 3.135498], [5.857968, 9.262997, 4.308452], [4.385843, 7.86736, 14.542974], [5.85098, 5.673358, 13.16463], [5.845905, 8.307812, 12.036432], [4.388249, 6.12719, 10.697225], [7.308744, 8.768818, 9.545341], [5.852819, 6.588861, 8.219243], [5.860324, 9.240117, 7.069014], [7.318686, 7.054106, 5.680724], [7.298372, 0.812003, 15.905981], [7.295694, 3.436564, 17.051721], [5.842392, 1.24187, 18.377165], [5.840994, 3.864666, 19.554393], [0.00769, 1.362608, 0.656302], [0.008869, 3.991552, 1.834836], [7.303349, 1.803757, 3.16314], [7.302993, 4.427473, 4.313911], [5.841192, 3.029537, 14.542433], [7.305767, 0.837664, 13.161783], [7.306151, 3.472349, 12.039934], [5.848655, 1.296276, 10.688653], [0.01254, 3.938004, 9.544063], [7.308008, 1.775707, 8.193522], [7.296162, 4.407115, 7.060582], [0.008478, 2.218368, 5.680087], [0.002379, 5.648466, 15.912547], [0.009317, 8.276752, 17.052481], [7.29839, 6.079579, 18.369482], [7.301951, 8.707772, 19.555511], [1.463453, 6.194562, 0.639862], [1.46365, 8.822557, 1.834861], [0.011286, 6.631899, 3.156017], [0.008156, 9.268268, 4.311704], [7.301456, 7.866917, 14.542737], [0.018949, 5.673233, 13.173373], [0.015327, 8.311004, 12.040464], [7.310284, 6.137775, 10.703115], [1.468172, 8.768052, 9.546136], [0.010607, 6.602119, 8.20059], [0.011454, 9.247498, 7.066295], [1.449228, 7.054436, 5.680056]]}, "relaxed_by_dft_angstrom": {"symbols": ["Au", "Au", "Au", "Au", "Au", "Au", "Au", "Au", "Au", "Au", "Au", "Au", "Au", "Au", "Au", "Au", "Au", "Au", "Au", "Au", "Au", "Au", "Au", "Au", "Au", "Au", "Au", "Au", "Au", "Au", "Au", "Hg", "Au", "Au", "Au", "Au", "Au", "Au", "Au", "Au", "Au", "Au", "Au", "Au", "Au", "Au", "Au", "Au", "Au", "Au", "Au", "Au", "Au", "Au", "Au", "Au", "Au", "Au", "Au", "Au", "Au", "Au", "Au", "Au", "Au", "Au", "Au", "Au", "Au", "Au", "Au", "Au", "Au", "Au", "Au", "Au", "Au", "Au", "Au", "Au", "Au", "Au", "Au", "Au", "Au", "Au", "Au", "Au", "Au", "Au", "Au", "Au", "Au", "Au", "Au", "Au"], "cell": [[8.748961, 0.0, 0.0], [0.0, 9.672341, 0.0], [-1.45816, 0.322411, 20.203903]], "positions": [[1.466396, 0.811166, 15.905765], [1.464048, 3.435406, 17.052097], [0.01033, 1.242801, 18.376882], [0.008365, 3.864388, 19.556393], [2.923634, 1.354012, 0.655038], [2.923774, 3.975082, 1.833242], [1.462079, 1.803943, 3.162599], [1.471674, 4.427415, 4.313696], [0.009109, 3.02992, 14.543948], [1.472946, 0.838259, 13.161138], [1.473659, 3.472093, 12.040329], [0.014933, 1.305447, 10.687613], [2.926618, 3.922316, 9.545767], [1.465603, 1.775721, 8.194649], [1.463392, 4.406642, 7.060674], [2.922675, 2.195782, 5.681602], [2.916746, 5.64764, 15.908164], [2.925636, 8.273782, 17.051656], [1.467819, 6.077513, 18.376566], [1.470939, 8.703195, 19.559226], [4.383555, 6.185673, 0.645573], [4.383299, 8.809411, 1.842081], [2.917417, 6.618673, 3.13637], [2.908131, 9.261659, 4.309253], [1.468883, 7.868136, 14.543674], [2.936422, 5.672995, 13.16615], [2.931852, 8.308553, 12.03673], [1.46862, 6.136228, 10.704071], [4.388609, 8.754369, 9.538758], [2.916274, 6.589005, 8.218179], [2.910676, 9.241541, 7.069621], [4.384586, 7.00802, 5.67921], [4.382123, 0.810529, 15.906436], [4.379705, 3.43561, 17.049764], [2.925931, 1.239446, 18.37662], [2.925347, 3.860265, 19.556658], [5.840456, 1.35419, 0.654982], [5.845225, 3.97583, 1.832826], [4.382235, 1.76931, 3.158689], [4.387515, 4.379902, 4.299771], [2.925271, 3.028658, 14.54298], [4.389928, 0.83596, 13.161619], [4.390182, 3.468282, 12.038784], [2.931303, 1.296593, 10.688907], [5.848063, 3.922555, 9.545542], [4.386955, 1.738934, 8.19959], [4.38077, 4.359673, 7.076137], [5.841762, 2.195236, 5.681385], [5.832298, 5.647462, 15.906415], [5.841937, 8.275024, 17.051242], [4.381967, 6.078186, 18.373884], [4.384729, 8.702594, 19.559525], [7.304643, 6.194679, 0.639681], [7.304203, 8.823198, 1.834624], [5.854158, 6.619685, 3.135498], [5.857968, 9.262997, 4.308452], [4.385843, 7.86736, 14.542974], [5.85098, 5.673358, 13.16463], [5.845905, 8.307812, 12.036432], [4.388249, 6.12719, 10.697225], [7.308744, 8.768818, 9.545341], [5.852819, 6.588861, 8.219243], [5.860324, 9.240117, 7.069014], [7.318686, 7.054106, 5.680724], [7.298372, 0.812003, 15.905981], [7.295694, 3.436564, 17.051721], [5.842392, 1.24187, 18.377165], [5.840994, 3.864666, 19.554393], [0.00769, 1.362608, 0.656302], [0.008869, 3.991552, 1.834836], [7.303349, 1.803757, 3.16314], [7.302993, 4.427473, 4.313911], [5.841192, 3.029537, 14.542433], [7.305767, 0.837664, 13.161783], [7.306151, 3.472349, 12.039934], [5.848655, 1.296276, 10.688653], [0.01254, 3.938004, 9.544063], [7.308008, 1.775707, 8.193522], [7.296162, 4.407115, 7.060582], [0.008478, 2.218368, 5.680087], [0.002379, 5.648466, 15.912547], [0.009317, 8.276752, 17.052481], [7.29839, 6.079579, 18.369482], [7.301951, 8.707772, 19.555511], [1.463453, 6.194562, 0.639862], [1.46365, 8.822557, 1.834861], [0.011286, 6.631899, 3.156017], [0.008156, 9.268268, 4.311704], [7.301456, 7.866917, 14.542737], [0.018949, 5.673233, 13.173373], [0.015327, 8.311004, 12.040464], [7.310284, 6.137775, 10.703115], [1.468172, 8.768052, 9.546136], [0.010607, 6.602119, 8.20059], [0.011454, 9.247498, 7.066295], [1.449228, 7.054436, 5.680056]]}}, {"cell": "Σ11(113) tilt boundary with one Hg", "site": "in place of one Au, 0.1 Å from site 1, with like sites only 2.75 Å apart, 11 neighbours at 2.75–3.03 Å and the next at 3.97", "energy_from_the_grain_eV": -0.127, "k_mesh": [4, 4, 2], "energy_eV": -1264359.3520227578, "stress_GPa": [[1.3928, 0.0208, -0.0518], [0.0208, 0.6666, -0.0314], [-0.0518, -0.0314, -0.1574]], "total_site_moment_bohr_magnetons": 0.0, "start_made_by": "relaxation in the learned potential PET-OMat", "start_angstrom": {"symbols": ["Au", "Au", "Au", "Au", "Au", "Au", "Au", "Au", "Au", "Au", "Au", "Au", "Au", "Au", "Au", "Au", "Au", "Au", "Au", "Au", "Au", "Au", "Au", "Au", "Au", "Au", "Au", "Au", "Au", "Au", "Au", "Au", "Au", "Au", "Au", "Au", "Au", "Au", "Au", "Au", "Au", "Au", "Au", "Au", "Au", "Au", "Au", "Au", "Au", "Au", "Au", "Au", "Au", "Au", "Au", "Au", "Au", "Au", "Au", "Au", "Au", "Au", "Au", "Au", "Au", "Au", "Au", "Au", "Au", "Au", "Au", "Hg", "Au", "Au", "Au", "Au", "Au", "Au", "Au", "Au", "Au", "Au", "Au", "Au", "Au", "Au", "Au", "Au", "Au", "Au", "Au", "Au", "Au", "Au", "Au", "Au"], "cell": [[8.748961, 0.0, 0.0], [0.0, 9.672341, 0.0], [-1.45816, 0.322411, 20.203903]], "positions": [[1.461144, 0.809651, 15.905577], [1.46314, 3.439944, 17.03905], [0.008527, 1.247055, 18.374379], [0.012638, 3.87622, 19.543245], [2.925604, 1.381164, 0.650252], [2.930056, 4.001718, 1.819636], [1.469526, 1.808415, 3.168025], [1.503806, 4.43192, 4.303147], [0.00555, 3.023907, 14.54264], [1.472233, 0.828686, 13.162169], [1.475719, 3.463121, 12.041642], [0.01433, 1.280206, 10.694482], [2.927566, 3.919867, 9.535288], [1.4727, 1.746967, 8.202584], [1.456005, 4.377765, 7.054647], [2.927522, 2.197138, 5.685448], [2.916444, 5.649428, 15.903654], [2.922495, 8.275883, 17.049255], [1.466728, 6.087449, 18.370879], [1.469055, 8.715628, 19.553728], [4.38406, 6.212097, 0.645001], [4.381121, 8.850398, 1.832014], [2.931871, 6.655136, 3.148384], [2.929581, 9.267209, 4.315107], [1.465553, 7.863183, 14.539979], [2.934668, 5.670089, 13.159361], [2.929373, 8.30144, 12.034599], [1.474738, 6.126718, 10.685044], [4.381782, 8.748805, 9.540066], [2.925025, 6.574883, 8.177729], [2.923844, 9.220267, 7.062416], [4.383872, 7.032864, 5.675682], [4.377138, 0.809712, 15.905994], [4.37965, 3.439894, 17.048951], [2.924288, 1.247586, 18.373652], [2.926038, 3.875973, 19.542364], [5.842063, 1.371261, 0.651017], [5.839298, 3.996773, 1.831247], [4.388792, 1.807456, 3.168079], [4.368439, 4.431027, 4.302838], [2.925875, 3.02754, 14.539752], [4.389089, 0.828821, 13.162799], [4.387115, 3.463499, 12.041072], [2.930095, 1.291123, 10.690232], [5.833313, 3.908384, 9.560894], [4.382284, 1.746579, 8.202806], [4.384369, 4.377265, 7.054672], [5.835357, 2.169882, 5.700101], [5.832147, 5.646836, 15.904729], [5.83803, 8.27457, 17.050956], [4.384647, 6.086457, 18.374787], [4.385604, 8.712603, 19.557619], [7.301727, 6.201803, 0.654946], [7.302222, 8.83082, 1.834915], [5.833814, 6.662751, 3.150501], [5.84204, 9.268508, 4.315437], [4.382022, 7.862501, 14.540509], [5.850516, 5.664658, 13.159974], [5.845199, 8.295031, 12.035561], [4.385096, 6.126828, 10.684692], [7.301685, 8.74114, 9.54292], [5.836524, 6.578437, 8.191833], [5.828966, 9.219213, 7.072906], [7.301226, 7.099124, 5.69815], [7.293043, 0.809148, 15.907617], [7.294417, 3.439329, 17.051174], [5.840788, 1.246337, 18.374693], [5.843627, 3.872866, 19.556558], [0.008564, 1.371742, 0.651848], [0.020929, 3.997299, 1.830991], [7.303235, 1.79325, 3.160368], [7.310674, 4.452469, 4.36579], [5.840552, 3.024631, 14.544114], [7.30513, 0.824135, 13.164643], [7.305832, 3.459235, 12.043345], [5.84547, 1.279934, 10.694929], [0.022757, 3.908324, 9.560312], [7.301611, 1.72478, 8.211762], [7.29474, 4.364981, 7.129886], [0.020019, 2.170545, 5.700721], [-0.000853, 5.647969, 15.90484], [0.004797, 8.27554, 17.049202], [7.297503, 6.085982, 18.375158], [7.301065, 8.712779, 19.557783], [1.470889, 6.213103, 0.645404], [1.474012, 8.850822, 1.831981], [0.029587, 6.663256, 3.151096], [0.018296, 9.269926, 4.315779], [7.297979, 7.85859, 14.541324], [0.018675, 5.665123, 13.160215], [0.013214, 8.294762, 12.035259], [7.304402, 6.118962, 10.685705], [1.473117, 8.749041, 9.539961], [0.013436, 6.578762, 8.192698], [0.018543, 9.218881, 7.073217], [1.469305, 7.03383, 5.675654]]}, "relaxed_by_dft_angstrom": {"symbols": ["Au", "Au", "Au", "Au", "Au", "Au", "Au", "Au", "Au", "Au", "Au", "Au", "Au", "Au", "Au", "Au", "Au", "Au", "Au", "Au", "Au", "Au", "Au", "Au", "Au", "Au", "Au", "Au", "Au", "Au", "Au", "Au", "Au", "Au", "Au", "Au", "Au", "Au", "Au", "Au", "Au", "Au", "Au", "Au", "Au", "Au", "Au", "Au", "Au", "Au", "Au", "Au", "Au", "Au", "Au", "Au", "Au", "Au", "Au", "Au", "Au", "Au", "Au", "Au", "Au", "Au", "Au", "Au", "Au", "Au", "Au", "Hg", "Au", "Au", "Au", "Au", "Au", "Au", "Au", "Au", "Au", "Au", "Au", "Au", "Au", "Au", "Au", "Au", "Au", "Au", "Au", "Au", "Au", "Au", "Au", "Au"], "cell": [[8.748961, 0.0, 0.0], [0.0, 9.672341, 0.0], [-1.45816, 0.322411, 20.203903]], "positions": [[1.462287, 0.809339, 15.909357], [1.464361, 3.44129, 17.043119], [0.007311, 1.25141, 18.375172], [0.010096, 3.880254, 19.546801], [2.925884, 1.384392, 0.649514], [2.929101, 4.001928, 1.828087], [1.469054, 1.806643, 3.165506], [1.497262, 4.430186, 4.311338], [0.008692, 3.026651, 14.540288], [1.474182, 0.826309, 13.165183], [1.473024, 3.462356, 12.039505], [0.01321, 1.284384, 10.695619], [2.926531, 3.919592, 9.541343], [1.471286, 1.746758, 8.203968], [1.459361, 4.376709, 7.061169], [2.928204, 2.192958, 5.685656], [2.920017, 5.647867, 15.904142], [2.923941, 8.275559, 17.052303], [1.465235, 6.088416, 18.373193], [1.4668, 8.71671, 19.556935], [4.384717, 6.212675, 0.648246], [4.381686, 8.848783, 1.831166], [2.930235, 6.652377, 3.154799], [2.93095, 9.266959, 4.31288], [1.468265, 7.862275, 14.540849], [2.933378, 5.667257, 13.15867], [2.929037, 8.298318, 12.032344], [1.469872, 6.126793, 10.685081], [4.382786, 8.752845, 9.538697], [2.924903, 6.57898, 8.185686], [2.924547, 9.222132, 7.062701], [4.383795, 7.03438, 5.680613], [4.378422, 0.811534, 15.908571], [4.381958, 3.441731, 17.051625], [2.92298, 1.250538, 18.375316], [2.922998, 3.879381, 19.546817], [5.843226, 1.373448, 0.65], [5.836812, 3.995443, 1.833803], [4.389525, 1.806036, 3.164645], [4.372413, 4.429508, 4.310404], [2.927624, 3.025417, 14.541276], [4.390712, 0.825687, 13.164418], [4.386753, 3.461754, 12.038808], [2.928245, 1.289507, 10.695168], [5.836121, 3.911991, 9.549853], [4.381058, 1.746977, 8.203334], [4.385203, 4.377378, 7.060605], [5.834856, 2.163005, 5.695952], [5.836094, 5.647338, 15.904675], [5.839161, 8.276709, 17.051297], [4.382767, 6.087809, 18.374476], [4.383804, 8.714788, 19.558143], [7.30128, 6.201737, 0.654806], [7.30249, 8.825973, 1.832817], [5.833045, 6.655741, 3.155456], [5.842503, 9.263101, 4.312468], [4.385026, 7.863211, 14.540093], [5.849044, 5.664415, 13.1597], [5.845727, 8.296187, 12.032103], [4.385617, 6.127184, 10.685457], [7.301302, 8.749254, 9.53935], [5.839564, 6.581071, 8.190596], [5.832314, 9.21804, 7.069773], [7.301894, 7.079993, 5.691205], [7.295732, 0.811327, 15.908351], [7.295932, 3.441952, 17.051748], [5.839575, 1.250115, 18.374722], [5.841052, 3.877743, 19.560084], [0.009209, 1.373714, 0.649831], [0.02107, 3.995726, 1.834314], [7.304078, 1.787539, 3.157686], [7.308794, 4.442745, 4.353775], [5.843472, 3.026166, 14.541533], [7.306453, 0.825228, 13.164269], [7.304139, 3.460022, 12.035446], [5.843441, 1.284766, 10.695318], [0.016841, 3.911613, 9.550573], [7.300358, 1.731139, 8.207051], [7.297664, 4.36626, 7.105747], [0.021365, 2.162106, 5.696478], [0.00324, 5.648343, 15.903949], [0.006203, 8.276031, 17.052826], [7.296514, 6.088813, 18.374173], [7.299094, 8.715209, 19.558545], [1.469105, 6.212725, 0.648238], [1.474229, 8.849072, 1.831562], [0.027342, 6.655591, 3.155439], [0.019089, 9.262658, 4.312917], [7.300724, 7.863049, 14.540566], [0.016441, 5.664998, 13.158478], [0.012961, 8.296686, 12.0326], [7.301978, 6.122679, 10.685531], [1.470892, 8.752573, 9.539265], [0.010247, 6.581113, 8.19083], [0.017091, 9.217932, 7.070232], [1.471429, 7.034607, 5.681025]]}}, {"cell": "Σ11(113) tilt boundary with one Hg", "site": "in place of one Au, 0.0 Å from site 2, with like sites only 2.92 Å apart, 12 neighbours at 2.90–2.99 Å and the next at 4.07", "energy_from_the_grain_eV": -0.058, "k_mesh": [4, 4, 2], "energy_eV": -1264359.2815028888, "stress_GPa": [[1.3985, 0.0231, -0.0588], [0.0231, 0.6862, -0.0476], [-0.0588, -0.0476, -0.214]], "total_site_moment_bohr_magnetons": 0.0, "start_made_by": "relaxation in the learned potential PET-OMat", "start_angstrom": {"symbols": ["Au", "Hg", "Au", "Au", "Au", "Au", "Au", "Au", "Au", "Au", "Au", "Au", "Au", "Au", "Au", "Au", "Au", "Au", "Au", "Au", "Au", "Au", "Au", "Au", "Au", "Au", "Au", "Au", "Au", "Au", "Au", "Au", "Au", "Au", "Au", "Au", "Au", "Au", "Au", "Au", "Au", "Au", "Au", "Au", "Au", "Au", "Au", "Au", "Au", "Au", "Au", "Au", "Au", "Au", "Au", "Au", "Au", "Au", "Au", "Au", "Au", "Au", "Au", "Au", "Au", "Au", "Au", "Au", "Au", "Au", "Au", "Au", "Au", "Au", "Au", "Au", "Au", "Au", "Au", "Au", "Au", "Au", "Au", "Au", "Au", "Au", "Au", "Au", "Au", "Au", "Au", "Au", "Au", "Au", "Au", "Au"], "cell": [[8.748961, 0.0, 0.0], [0.0, 9.672341, 0.0], [-1.45816, 0.322411, 20.203903]], "positions": [[1.468417, 0.768996, 15.890143], [1.462812, 3.432122, 17.034907], [-0.00081, 1.226792, 18.390694], [-0.000965, 3.868936, 19.584307], [2.924436, 1.365936, 0.666598], [2.92703, 3.988149, 1.851774], [1.46762, 1.786992, 3.172979], [1.473984, 4.412093, 4.319322], [-0.006256, 3.0251, 14.506713], [1.47127, 0.835999, 13.147184], [1.473015, 3.474402, 12.017115], [0.013405, 1.300919, 10.678344], [2.928859, 3.929928, 9.531604], [1.470632, 1.75657, 8.186149], [1.463545, 4.39159, 7.061722], [2.924867, 2.195251, 5.6825], [2.932387, 5.673529, 15.894882], [2.931673, 8.274384, 17.062659], [1.466661, 6.101339, 18.391081], [1.469988, 8.713983, 19.578163], [4.384715, 6.197874, 0.670255], [4.383983, 8.820594, 1.849474], [2.928668, 6.624583, 3.176202], [2.923822, 9.249419, 4.318564], [1.468039, 7.849179, 14.52917], [2.936364, 5.672318, 13.149544], [2.93097, 8.311156, 12.0288], [1.472645, 6.140293, 10.678897], [4.387921, 8.766183, 9.53338], [2.925972, 6.59351, 8.18613], [2.927971, 9.227654, 7.061695], [4.384682, 7.031779, 5.683686], [4.382332, 0.81699, 15.905027], [4.394242, 3.443652, 17.049052], [2.937127, 1.226542, 18.390306], [2.9346, 3.869267, 19.584189], [5.843804, 1.357372, 0.669206], [5.847706, 3.983008, 1.858706], [4.382499, 1.786999, 3.172827], [4.38805, 4.412239, 4.31922], [2.937639, 3.023914, 14.506228], [4.39117, 0.841474, 13.154786], [4.39552, 3.476967, 12.014895], [2.932292, 1.301394, 10.678298], [5.844712, 3.930976, 9.528312], [4.386995, 1.755683, 8.185529], [4.380185, 4.390929, 7.061215], [5.840969, 2.194011, 5.682492], [5.832792, 5.66321, 15.901748], [5.8431, 8.280498, 17.05641], [4.382484, 6.077868, 18.383082], [4.392827, 8.694237, 19.575208], [7.300555, 6.18732, 0.668598], [7.300274, 8.816687, 1.851222], [5.845173, 6.623522, 3.175495], [5.840021, 9.249034, 4.31822], [4.388557, 7.882921, 14.534634], [5.850537, 5.681518, 13.154641], [5.845807, 8.313419, 12.026632], [4.388096, 6.141603, 10.67895], [7.304449, 8.765984, 9.533636], [5.842388, 6.593699, 8.187352], [5.844463, 9.226294, 7.061132], [7.300741, 7.032154, 5.683476], [7.30119, 0.816942, 15.904108], [7.280731, 3.443485, 17.049451], [5.843174, 1.241284, 18.384408], [5.841604, 3.864956, 19.57088], [0.004815, 1.357386, 0.669885], [0.006317, 3.983596, 1.859114], [7.299653, 1.785938, 3.176395], [7.304918, 4.413516, 4.327149], [5.839864, 3.04018, 14.531458], [7.301666, 0.841228, 13.154712], [7.298862, 3.477725, 12.015312], [5.847222, 1.300837, 10.678729], [0.013098, 3.930046, 9.532972], [7.303173, 1.755138, 8.186607], [7.297409, 4.390827, 7.066298], [0.009084, 2.194759, 5.683167], [-0.016186, 5.673557, 15.895398], [0.005158, 8.275257, 17.062308], [7.298671, 6.077668, 18.383861], [7.295775, 8.694306, 19.574807], [1.468097, 6.198149, 0.669467], [1.466998, 8.820442, 1.849802], [0.012442, 6.623518, 3.175583], [0.007574, 9.248885, 4.319138], [7.296868, 7.88166, 14.533816], [0.016698, 5.672827, 13.149846], [0.013304, 8.310404, 12.028703], [7.304768, 6.14251, 10.67938], [1.472127, 8.766061, 9.535197], [0.010542, 6.594215, 8.187116], [0.012365, 9.227095, 7.062211], [1.467879, 7.032268, 5.683401]]}, "relaxed_by_dft_angstrom": {"symbols": ["Au", "Hg", "Au", "Au", "Au", "Au", "Au", "Au", "Au", "Au", "Au", "Au", "Au", "Au", "Au", "Au", "Au", "Au", "Au", "Au", "Au", "Au", "Au", "Au", "Au", "Au", "Au", "Au", "Au", "Au", "Au", "Au", "Au", "Au", "Au", "Au", "Au", "Au", "Au", "Au", "Au", "Au", "Au", "Au", "Au", "Au", "Au", "Au", "Au", "Au", "Au", "Au", "Au", "Au", "Au", "Au", "Au", "Au", "Au", "Au", "Au", "Au", "Au", "Au", "Au", "Au", "Au", "Au", "Au", "Au", "Au", "Au", "Au", "Au", "Au", "Au", "Au", "Au", "Au", "Au", "Au", "Au", "Au", "Au", "Au", "Au", "Au", "Au", "Au", "Au", "Au", "Au", "Au", "Au", "Au", "Au"], "cell": [[8.748961, 0.0, 0.0], [0.0, 9.672341, 0.0], [-1.45816, 0.322411, 20.203903]], "positions": [[1.468417, 0.768996, 15.890143], [1.462812, 3.432122, 17.034907], [-0.00081, 1.226792, 18.390694], [-0.000965, 3.868936, 19.584307], [2.924436, 1.365936, 0.666598], [2.92703, 3.988149, 1.851774], [1.46762, 1.786992, 3.172979], [1.473984, 4.412093, 4.319322], [-0.006256, 3.0251, 14.506713], [1.47127, 0.835999, 13.147184], [1.473015, 3.474402, 12.017115], [0.013405, 1.300919, 10.678344], [2.928859, 3.929928, 9.531604], [1.470632, 1.75657, 8.186149], [1.463545, 4.39159, 7.061722], [2.924867, 2.195251, 5.6825], [2.932387, 5.673529, 15.894882], [2.931673, 8.274384, 17.062659], [1.466661, 6.101339, 18.391081], [1.469988, 8.713983, 19.578163], [4.384715, 6.197874, 0.670255], [4.383983, 8.820594, 1.849474], [2.928668, 6.624583, 3.176202], [2.923822, 9.249419, 4.318564], [1.468039, 7.849179, 14.52917], [2.936364, 5.672318, 13.149544], [2.93097, 8.311156, 12.0288], [1.472645, 6.140293, 10.678897], [4.387921, 8.766183, 9.53338], [2.925972, 6.59351, 8.18613], [2.927971, 9.227654, 7.061695], [4.384682, 7.031779, 5.683686], [4.382332, 0.81699, 15.905027], [4.394242, 3.443652, 17.049052], [2.937127, 1.226542, 18.390306], [2.9346, 3.869267, 19.584189], [5.843804, 1.357372, 0.669206], [5.847706, 3.983008, 1.858706], [4.382499, 1.786999, 3.172827], [4.38805, 4.412239, 4.31922], [2.937639, 3.023914, 14.506228], [4.39117, 0.841474, 13.154786], [4.39552, 3.476967, 12.014895], [2.932292, 1.301394, 10.678298], [5.844712, 3.930976, 9.528312], [4.386995, 1.755683, 8.185529], [4.380185, 4.390929, 7.061215], [5.840969, 2.194011, 5.682492], [5.832792, 5.66321, 15.901748], [5.8431, 8.280498, 17.05641], [4.382484, 6.077868, 18.383082], [4.392827, 8.694237, 19.575208], [7.300555, 6.18732, 0.668598], [7.300274, 8.816687, 1.851222], [5.845173, 6.623522, 3.175495], [5.840021, 9.249034, 4.31822], [4.388557, 7.882921, 14.534634], [5.850537, 5.681518, 13.154641], [5.845807, 8.313419, 12.026632], [4.388096, 6.141603, 10.67895], [7.304449, 8.765984, 9.533636], [5.842388, 6.593699, 8.187352], [5.844463, 9.226294, 7.061132], [7.300741, 7.032154, 5.683476], [7.30119, 0.816942, 15.904108], [7.280731, 3.443485, 17.049451], [5.843174, 1.241284, 18.384408], [5.841604, 3.864956, 19.57088], [0.004815, 1.357386, 0.669885], [0.006317, 3.983596, 1.859114], [7.299653, 1.785938, 3.176395], [7.304918, 4.413516, 4.327149], [5.839864, 3.04018, 14.531458], [7.301666, 0.841228, 13.154712], [7.298862, 3.477725, 12.015312], [5.847222, 1.300837, 10.678729], [0.013098, 3.930046, 9.532972], [7.303173, 1.755138, 8.186607], [7.297409, 4.390827, 7.066298], [0.009084, 2.194759, 5.683167], [-0.016186, 5.673557, 15.895398], [0.005158, 8.275257, 17.062308], [7.298671, 6.077668, 18.383861], [7.295775, 8.694306, 19.574807], [1.468097, 6.198149, 0.669467], [1.466998, 8.820442, 1.849802], [0.012442, 6.623518, 3.175583], [0.007574, 9.248885, 4.319138], [7.296868, 7.88166, 14.533816], [0.016698, 5.672827, 13.149846], [0.013304, 8.310404, 12.028703], [7.304768, 6.14251, 10.67938], [1.472127, 8.766061, 9.535197], [0.010542, 6.594215, 8.187116], [0.012365, 9.227095, 7.062211], [1.467879, 7.032268, 5.683401]]}}, {"cell": "clean Σ5(100) twist boundary", "k_mesh": [4, 4, 2], "energy_eV": -1316346.947718376, "stress_GPa": [[1.8846, -0.038, -0.0541], [-0.038, 1.7833, 0.018], [-0.0541, 0.018, 0.1908]], "total_site_moment_bohr_magnetons": 0.0, "start_made_by": "relaxation in the learned potential PET-OMat", "start_angstrom": {"symbols": ["Au", "Au", "Au", "Au", "Au", "Au", "Au", "Au", "Au", "Au", "Au", "Au", "Au", "Au", "Au", "Au", "Au", "Au", "Au", "Au", "Au", "Au", "Au", "Au", "Au", "Au", "Au", "Au", "Au", "Au", "Au", "Au", "Au", "Au", "Au", "Au", "Au", "Au", "Au", "Au", "Au", "Au", "Au", "Au", "Au", "Au", "Au", "Au", "Au", "Au", "Au", "Au", "Au", "Au", "Au", "Au", "Au", "Au", "Au", "Au", "Au", "Au", "Au", "Au", "Au", "Au", "Au", "Au", "Au", "Au", "Au", "Au", "Au", "Au", "Au", "Au", "Au", "Au", "Au", "Au", "Au", "Au", "Au", "Au", "Au", "Au", "Au", "Au", "Au", "Au", "Au", "Au", "Au", "Au", "Au", "Au", "Au", "Au", "Au", "Au"], "cell": [[8.748961, -2.91632, 0.0], [2.91632, 8.748961, 0.0], [1.749792, -0.583264, 21.268301]], "positions": [[10.52832, 2.248546, 17.20622], [4.685574, 2.324675, 16.860195], [4.673985, 5.31329, 17.206249], [7.675675, 2.337467, 17.205697], [10.43812, -0.601266, 17.205359], [11.928068, 3.802462, 19.191777], [6.127068, 3.735578, 19.197805], [9.05504, 0.870618, 19.289798], [3.24663, 0.924336, 19.188972], [3.276237, 3.7679, 19.193999], [0.018773, 0.001207, 0.010574], [10.527249, -0.582976, 21.277035], [10.520151, 2.338549, 21.267928], [2.93247, 2.913242, 0.02152], [2.925372, 5.834768, 0.012413], [1.524553, 1.449329, 2.097671], [10.176384, 1.483891, 2.09545], [10.205991, 4.327455, 2.100476], [4.397581, 4.381173, 1.99965], [7.325553, 1.516214, 2.091643], [2.9243, 3.003246, 4.083229], [3.014501, 5.853057, 4.08409], [5.776946, 2.914324, 4.083752], [8.778636, -0.061499, 4.0832], [8.767047, 2.927117, 4.429254], [2.695462, 1.97962, 14.71824], [10.855504, 3.252784, 14.71735], [4.333188, 4.31359, 14.71738], [6.668658, 2.67314, 14.717902], [9.053063, 0.868845, 15.063404], [4.685056, 2.32728, 12.633801], [4.145741, 6.396571, 12.731822], [9.364015, -1.114792, 12.734627], [8.74641, 2.862464, 12.725794], [11.046468, 1.177823, 12.729601], [9.642631, -3.206745, 10.644724], [9.058894, 0.871101, 10.633778], [2.635133, 2.047729, 10.646564], [10.817488, 3.204062, 10.642885], [4.393726, 4.380691, 10.655671], [8.767564, 2.924512, 8.655648], [2.406153, 4.073968, 8.559848], [4.706211, 2.389328, 8.563655], [4.088606, 6.366584, 8.554822], [9.30688, -1.14478, 8.557627], [10.757159, 3.272172, 6.571209], [4.399557, 4.382946, 6.226045], [6.783963, 2.578652, 6.571547], [9.119432, 0.938202, 6.572069], [2.597117, 1.999008, 6.572098], [4.695679, -0.667775, 17.20622], [10.518215, 5.240995, 16.860195], [7.590305, -0.519351, 17.206249], [1.843034, -0.578853, 17.205697], [7.521799, 5.231375, 17.205359], [6.095427, 0.886142, 19.191777], [9.043388, -2.097063, 19.197805], [6.138719, 6.703259, 19.289798], [9.079271, 3.840657, 19.188972], [9.108878, 6.684221, 19.193999], [5.851414, 2.917528, 0.010574], [7.610928, 5.249665, 21.277035], [4.68751, -0.577771, 21.267928], [8.765111, 5.829563, 0.02152], [5.841692, 0.002127, 0.012413], [7.357194, 4.36565, 2.097671], [4.343743, -1.432429, 2.09545], [4.37335, 1.411135, 2.100476], [7.313901, -1.451468, 1.99965], [4.409232, 7.348855, 2.091643], [8.756941, 5.919566, 4.083229], [5.930821, 0.020416, 4.08409], [11.609587, 5.830644, 4.083752], [5.862316, 5.771142, 4.0832], [2.934406, 0.010796, 4.429254], [8.528103, 4.89594, 14.71824], [5.022863, 0.336463, 14.71735], [7.249509, -1.519051, 14.71738], [9.584978, -3.159501, 14.717902], [6.136743, 6.701486, 15.063404], [10.517697, 5.2436, 12.633801], [7.062061, 0.56393, 12.731822], [6.447695, 4.717849, 12.734627], [2.913769, -0.053857, 12.725794], [5.213827, -1.738497, 12.729601], [6.72631, 2.625896, 10.644724], [6.142574, 6.703742, 10.633778], [8.467774, 4.96405, 10.646564], [4.984847, 0.287742, 10.642885], [7.310047, -1.45195, 10.655671], [2.934923, 0.008191, 8.655648], [5.322473, -1.758673, 8.559848], [10.538852, 5.305648, 8.563655], [7.004926, 0.533943, 8.554822], [6.39056, 4.687861, 8.557627], [4.924518, 0.355851, 6.571209], [7.315878, -1.449695, 6.226045], [3.867642, 8.411293, 6.571547], [6.203112, 6.770843, 6.572069], [8.429758, 4.915328, 6.572098]]}, "relaxed_by_dft_angstrom": {"symbols": ["Au", "Au", "Au", "Au", "Au", "Au", "Au", "Au", "Au", "Au", "Au", "Au", "Au", "Au", "Au", "Au", "Au", "Au", "Au", "Au", "Au", "Au", "Au", "Au", "Au", "Au", "Au", "Au", "Au", "Au", "Au", "Au", "Au", "Au", "Au", "Au", "Au", "Au", "Au", "Au", "Au", "Au", "Au", "Au", "Au", "Au", "Au", "Au", "Au", "Au", "Au", "Au", "Au", "Au", "Au", "Au", "Au", "Au", "Au", "Au", "Au", "Au", "Au", "Au", "Au", "Au", "Au", "Au", "Au", "Au", "Au", "Au", "Au", "Au", "Au", "Au", "Au", "Au", "Au", "Au", "Au", "Au", "Au", "Au", "Au", "Au", "Au", "Au", "Au", "Au", "Au", "Au", "Au", "Au", "Au", "Au", "Au", "Au", "Au", "Au"], "cell": [[8.748961, -2.91632, 0.0], [2.91632, 8.748961, 0.0], [1.749792, -0.583264, 21.268301]], "positions": [[10.526207, 2.264002, 17.208182], [4.684093, 2.327112, 16.847706], [4.674184, 5.304876, 17.207951], [7.659124, 2.337966, 17.210229], [10.451172, -0.59909, 17.207412], [11.932421, 3.810074, 19.191038], [6.125629, 3.748337, 19.205041], [9.05925, 0.8701, 19.289341], [3.245659, 0.915497, 19.188831], [3.271506, 3.769402, 19.191925], [0.018774, 0.001207, 0.010574], [10.532606, -0.584734, 21.27878], [10.524332, 2.340078, 21.271041], [2.928289, 2.911713, 0.018408], [2.920015, 5.836526, 0.010669], [1.5202, 1.441717, 2.098411], [10.181115, 1.48239, 2.097524], [10.206961, 4.336295, 2.100617], [4.393371, 4.381691, 2.000107], [7.326992, 1.503454, 2.084407], [2.926414, 2.98779, 4.081267], [3.001449, 5.850881, 4.082037], [5.793497, 2.913825, 4.07922], [8.778437, -0.053084, 4.081498], [8.768527, 2.92468, 4.441743], [2.686326, 1.989192, 14.716188], [10.850295, 3.246172, 14.715649], [4.344153, 4.324686, 14.715418], [6.682198, 2.663608, 14.71337], [9.05571, 0.869907, 15.075893], [4.681378, 2.329391, 12.634258], [4.146825, 6.405272, 12.732562], [9.359488, -1.122446, 12.734768], [8.755216, 2.871808, 12.718558], [11.051153, 1.176186, 12.731675], [9.642631, -3.206745, 10.644724], [9.061322, 0.867369, 10.63689], [2.629792, 2.049537, 10.64482], [10.822828, 3.202255, 10.644629], [4.391299, 4.384423, 10.652558], [8.771243, 2.922401, 8.655191], [2.401467, 4.075605, 8.557774], [4.697404, 2.379983, 8.570891], [4.093133, 6.374237, 8.554681], [9.305796, -1.153481, 8.556887], [10.766295, 3.262599, 6.573261], [4.396911, 4.381885, 6.213555], [6.770423, 2.588183, 6.576078], [9.108468, 0.927105, 6.574031], [2.602325, 2.005619, 6.5738], [4.693566, -0.652319, 17.208182], [10.516734, 5.243432, 16.847706], [7.590505, -0.527765, 17.207951], [1.826484, -0.578354, 17.210229], [7.534852, 5.233551, 17.207412], [6.09978, 0.893754, 19.191038], [9.041949, -2.084303, 19.205041], [6.142929, 6.702741, 19.289341], [9.0783, 3.831817, 19.188831], [9.104147, 6.685722, 19.191925], [5.851414, 2.917528, 0.010574], [7.616285, 5.247906, 21.27878], [4.691691, -0.576242, 21.271041], [8.760929, 5.828033, 0.018408], [5.836336, 0.003885, 0.010669], [7.352841, 4.358038, 2.098411], [4.348474, -1.433931, 2.097524], [4.374321, 1.419974, 2.100617], [7.309692, -1.450949, 2.000107], [4.410671, 7.336095, 2.084407], [8.759055, 5.90411, 4.081267], [5.917769, 0.018241, 4.082037], [11.626137, 5.830146, 4.07922], [5.862116, 5.779556, 4.081498], [2.935887, 0.008359, 4.441743], [8.518966, 4.905513, 14.716188], [5.017655, 0.329852, 14.715649], [7.260473, -1.507954, 14.715418], [9.598518, -3.169032, 14.71337], [6.139389, 6.702547, 15.075893], [10.514018, 5.245711, 12.634258], [7.063145, 0.572632, 12.732562], [6.443167, 4.710195, 12.734768], [2.922576, -0.044512, 12.718558], [5.218513, -1.740134, 12.731675], [6.72631, 2.625896, 10.644724], [6.145001, 6.700009, 10.63689], [8.462433, 4.965857, 10.64482], [4.990188, 0.285934, 10.644629], [7.307619, -1.448218, 10.652558], [2.938603, 0.00608, 8.655191], [5.317788, -1.757035, 8.557774], [10.530045, 5.296304, 8.570891], [7.009453, 0.541597, 8.554681], [6.389475, 4.67916, 8.556887], [4.933654, 0.346279, 6.573261], [7.313232, -1.450756, 6.213555], [3.854103, 8.420824, 6.576078], [6.192147, 6.759746, 6.574031], [8.434966, 4.92194, 6.5738]]}}, {"cell": "Σ5(100) twist boundary with one Hg", "site": "in place of one Au, 0.0 Å from site 2, 12 neighbours at 2.98–3.12 Å and the next at 4.06", "energy_from_the_grain_eV": -0.279, "k_mesh": [4, 4, 2], "energy_eV": -1317011.347032261, "stress_GPa": [[1.5755, -0.0276, -0.0709], [-0.0276, 1.505, 0.0221], [-0.0709, 0.0221, -0.0295]], "total_site_moment_bohr_magnetons": 0.0, "start_made_by": "relaxation in the learned potential PET-OMat", "start_angstrom": {"symbols": ["Au", "Au", "Au", "Au", "Au", "Au", "Au", "Au", "Au", "Au", "Au", "Au", "Au", "Au", "Au", "Au", "Au", "Au", "Au", "Au", "Au", "Au", "Au", "Au", "Hg", "Au", "Au", "Au", "Au", "Au", "Au", "Au", "Au", "Au", "Au", "Au", "Au", "Au", "Au", "Au", "Au", "Au", "Au", "Au", "Au", "Au", "Au", "Au", "Au", "Au", "Au", "Au", "Au", "Au", "Au", "Au", "Au", "Au", "Au", "Au", "Au", "Au", "Au", "Au", "Au", "Au", "Au", "Au", "Au", "Au", "Au", "Au", "Au", "Au", "Au", "Au", "Au", "Au", "Au", "Au", "Au", "Au", "Au", "Au", "Au", "Au", "Au", "Au", "Au", "Au", "Au", "Au", "Au", "Au", "Au", "Au", "Au", "Au", "Au", "Au"], "cell": [[8.748961, -2.91632, 0.0], [2.91632, 8.748961, 0.0], [1.749792, -0.583264, 21.268301]], "positions": [[10.536416, 2.2627, 17.209301], [4.684402, 2.329548, 16.85093], [4.681921, 5.305348, 17.211192], [7.668446, 2.339062, 17.209069], [10.456775, -0.597629, 17.211662], [11.940822, 3.808957, 19.191244], [6.131327, 3.746658, 19.200072], [9.065516, 0.87379, 19.289648], [3.255445, 0.914602, 19.18332], [3.277118, 3.768816, 19.193591], [0.027601, 0.004453, 0.002541], [10.535439, -0.590216, 21.271165], [10.52986, 2.341197, 21.270155], [2.934388, 2.908201, 0.011358], [2.932126, 5.834986, 0.003222], [1.519704, 1.435021, 2.095108], [10.188616, 1.472407, 2.079188], [10.222814, 4.344425, 2.081347], [4.395403, 4.382724, 1.999398], [7.315999, 1.497212, 2.065901], [2.897005, 2.992475, 4.088155], [3.043295, 5.852514, 4.091089], [5.750775, 2.915535, 4.088141], [8.776055, -0.091861, 4.089796], [8.767311, 2.926835, 4.432764], [2.680967, 1.995645, 14.719144], [10.844948, 3.255039, 14.721232], [4.334972, 4.330622, 14.721976], [6.677049, 2.671951, 14.720779], [9.055189, 0.875408, 15.078425], [4.678904, 2.338316, 12.643273], [4.145382, 6.413154, 12.745044], [9.352875, -1.114075, 12.745735], [8.750978, 2.878813, 12.723605], [11.046298, 1.184844, 12.738824], [9.641808, -3.20414, 10.659111], [9.057511, 0.87575, 10.645662], [2.623857, 2.055768, 10.660047], [10.82085, 3.207631, 10.652515], [4.388592, 4.392318, 10.666659], [8.770813, 2.927092, 8.656674], [2.398909, 4.079281, 8.571678], [4.683945, 2.383399, 8.593731], [4.104315, 6.38186, 8.576012], [9.306966, -1.15999, 8.58032], [10.790186, 3.251249, 6.597446], [4.394451, 4.386234, 6.229401], [6.74207, 2.608353, 6.602073], [9.09058, 0.904861, 6.598337], [2.598203, 2.008977, 6.584946], [4.705104, -0.656073, 17.205503], [10.517395, 5.245309, 16.852661], [7.601178, -0.526005, 17.209225], [1.835738, -0.578343, 17.208054], [7.538869, 5.231875, 17.209181], [6.106693, 0.892765, 19.18562], [9.049198, -2.08649, 19.199354], [6.150702, 6.705756, 19.285907], [9.087369, 3.831052, 19.18734], [9.11131, 6.68443, 19.187366], [5.850279, 2.920465, 0.003026], [7.620373, 5.250664, 21.269937], [4.697166, -0.575966, 21.268225], [8.767574, 5.834181, 0.011478], [5.837436, 0.003368, 0.000343], [7.349726, 4.369242, 2.080986], [4.352294, -1.424964, 2.093979], [4.367842, 1.42405, 2.097273], [7.310975, -1.449453, 1.998777], [4.421671, 7.334696, 2.08168], [8.760658, 5.946752, 4.089381], [5.918314, 0.047573, 4.088526], [11.624122, 5.805576, 4.085297], [5.89116, 5.776886, 4.088487], [2.933829, 0.011524, 4.448047], [8.515308, 4.910365, 14.718015], [5.010628, 0.340272, 14.719301], [7.248496, -1.502051, 14.721651], [9.59104, -3.1588, 14.721663], [6.138137, 6.707134, 15.078434], [10.511196, 5.25114, 12.641935], [7.061068, 0.581901, 12.742597], [6.439165, 4.716463, 12.743043], [2.917801, -0.037242, 12.726295], [5.214766, -1.732922, 12.73929], [6.725088, 2.6349, 10.652177], [6.14744, 6.706033, 10.650928], [8.462912, 4.969977, 10.653162], [4.988516, 0.296739, 10.659422], [7.3057, -1.441477, 10.667893], [2.938564, 0.010775, 8.666148], [5.315446, -1.739802, 8.580274], [10.531472, 5.299173, 8.586045], [7.006371, 0.548668, 8.569869], [6.390652, 4.687272, 8.571564], [4.930956, 0.353011, 6.582982], [7.31139, -1.446571, 6.22928], [3.853615, 8.423668, 6.586618], [6.192838, 6.76597, 6.582944], [8.449569, 4.9522, 6.599157]]}, "relaxed_by_dft_angstrom": {"symbols": ["Au", "Au", "Au", "Au", "Au", "Au", "Au", "Au", "Au", "Au", "Au", "Au", "Au", "Au", "Au", "Au", "Au", "Au", "Au", "Au", "Au", "Au", "Au", "Au", "Hg", "Au", "Au", "Au", "Au", "Au", "Au", "Au", "Au", "Au", "Au", "Au", "Au", "Au", "Au", "Au", "Au", "Au", "Au", "Au", "Au", "Au", "Au", "Au", "Au", "Au", "Au", "Au", "Au", "Au", "Au", "Au", "Au", "Au", "Au", "Au", "Au", "Au", "Au", "Au", "Au", "Au", "Au", "Au", "Au", "Au", "Au", "Au", "Au", "Au", "Au", "Au", "Au", "Au", "Au", "Au", "Au", "Au", "Au", "Au", "Au", "Au", "Au", "Au", "Au", "Au", "Au", "Au", "Au", "Au", "Au", "Au", "Au", "Au", "Au", "Au"], "cell": [[8.748961, -2.91632, 0.0], [2.91632, 8.748961, 0.0], [1.749792, -0.583264, 21.268301]], "positions": [[10.536416, 2.2627, 17.209301], [4.684402, 2.329548, 16.85093], [4.681921, 5.305348, 17.211192], [7.668446, 2.339062, 17.209069], [10.456775, -0.597629, 17.211662], [11.940822, 3.808957, 19.191244], [6.131327, 3.746658, 19.200072], [9.065516, 0.87379, 19.289648], [3.255445, 0.914602, 19.18332], [3.277118, 3.768816, 19.193591], [0.027601, 0.004453, 0.002541], [10.535439, -0.590216, 21.271165], [10.52986, 2.341197, 21.270155], [2.934388, 2.908201, 0.011358], [2.932126, 5.834986, 0.003222], [1.519704, 1.435021, 2.095108], [10.188616, 1.472407, 2.079188], [10.222814, 4.344425, 2.081347], [4.395403, 4.382724, 1.999398], [7.315999, 1.497212, 2.065901], [2.897005, 2.992475, 4.088155], [3.043295, 5.852514, 4.091089], [5.750775, 2.915535, 4.088141], [8.776055, -0.091861, 4.089796], [8.767311, 2.926835, 4.432764], [2.680967, 1.995645, 14.719144], [10.844948, 3.255039, 14.721232], [4.334972, 4.330622, 14.721976], [6.677049, 2.671951, 14.720779], [9.055189, 0.875408, 15.078425], [4.678904, 2.338316, 12.643273], [4.145382, 6.413154, 12.745044], [9.352875, -1.114075, 12.745735], [8.750978, 2.878813, 12.723605], [11.046298, 1.184844, 12.738824], [9.641808, -3.20414, 10.659111], [9.057511, 0.87575, 10.645662], [2.623857, 2.055768, 10.660047], [10.82085, 3.207631, 10.652515], [4.388592, 4.392318, 10.666659], [8.770813, 2.927092, 8.656674], [2.398909, 4.079281, 8.571678], [4.683945, 2.383399, 8.593731], [4.104315, 6.38186, 8.576012], [9.306966, -1.15999, 8.58032], [10.790186, 3.251249, 6.597446], [4.394451, 4.386234, 6.229401], [6.74207, 2.608353, 6.602073], [9.09058, 0.904861, 6.598337], [2.598203, 2.008977, 6.584946], [4.705104, -0.656073, 17.205503], [10.517395, 5.245309, 16.852661], [7.601178, -0.526005, 17.209225], [1.835738, -0.578343, 17.208054], [7.538869, 5.231875, 17.209181], [6.106693, 0.892765, 19.18562], [9.049198, -2.08649, 19.199354], [6.150702, 6.705756, 19.285907], [9.087369, 3.831052, 19.18734], [9.11131, 6.68443, 19.187366], [5.850279, 2.920465, 0.003026], [7.620373, 5.250664, 21.269937], [4.697166, -0.575966, 21.268225], [8.767574, 5.834181, 0.011478], [5.837436, 0.003368, 0.000343], [7.349726, 4.369242, 2.080986], [4.352294, -1.424964, 2.093979], [4.367842, 1.42405, 2.097273], [7.310975, -1.449453, 1.998777], [4.421671, 7.334696, 2.08168], [8.760658, 5.946752, 4.089381], [5.918314, 0.047573, 4.088526], [11.624122, 5.805576, 4.085297], [5.89116, 5.776886, 4.088487], [2.933829, 0.011524, 4.448047], [8.515308, 4.910365, 14.718015], [5.010628, 0.340272, 14.719301], [7.248496, -1.502051, 14.721651], [9.59104, -3.1588, 14.721663], [6.138137, 6.707134, 15.078434], [10.511196, 5.25114, 12.641935], [7.061068, 0.581901, 12.742597], [6.439165, 4.716463, 12.743043], [2.917801, -0.037242, 12.726295], [5.214766, -1.732922, 12.73929], [6.725088, 2.6349, 10.652177], [6.14744, 6.706033, 10.650928], [8.462912, 4.969977, 10.653162], [4.988516, 0.296739, 10.659422], [7.3057, -1.441477, 10.667893], [2.938564, 0.010775, 8.666148], [5.315446, -1.739802, 8.580274], [10.531472, 5.299173, 8.586045], [7.006371, 0.548668, 8.569869], [6.390652, 4.687272, 8.571564], [4.930956, 0.353011, 6.582982], [7.31139, -1.446571, 6.22928], [3.853615, 8.423668, 6.586618], [6.192838, 6.76597, 6.582944], [8.449569, 4.9522, 6.599157]]}}, {"cell": "Σ5(100) twist boundary with one Hg", "site": "in place of one Au, 0.1 Å from site 1, with like sites only 2.70 Å apart, 10 neighbours at 2.71–3.09 Å and the next at 3.56", "energy_from_the_grain_eV": -0.212, "k_mesh": [4, 4, 2], "energy_eV": -1317011.280162588, "stress_GPa": [[1.5455, -0.0343, -0.0032], [-0.0343, 1.499, -0.0588], [-0.0032, -0.0588, -0.0185]], "total_site_moment_bohr_magnetons": 0.0, "start_made_by": "relaxation in the learned potential PET-OMat", "start_angstrom": {"symbols": ["Au", "Au", "Au", "Au", "Au", "Au", "Au", "Au", "Au", "Au", "Au", "Au", "Au", "Au", "Au", "Au", "Au", "Au", "Au", "Au", "Au", "Au", "Au", "Au", "Au", "Au", "Au", "Au", "Au", "Au", "Au", "Au", "Au", "Au", "Au", "Au", "Au", "Au", "Au", "Au", "Au", "Au", "Au", "Au", "Au", "Au", "Au", "Au", "Au", "Au", "Au", "Au", "Au", "Au", "Au", "Au", "Au", "Au", "Au", "Au", "Au", "Au", "Au", "Au", "Au", "Au", "Au", "Au", "Au", "Au", "Au", "Au", "Au", "Au", "Au", "Hg", "Au", "Au", "Au", "Au", "Au", "Au", "Au", "Au", "Au", "Au", "Au", "Au", "Au", "Au", "Au", "Au", "Au", "Au", "Au", "Au", "Au", "Au", "Au", "Au"], "cell": [[8.748961, -2.91632, 0.0], [2.91632, 8.748961, 0.0], [1.749792, -0.583264, 21.268301]], "positions": [[10.434824, 2.345277, 17.241626], [4.674975, 2.336718, 16.855934], [4.56496, 5.356827, 17.188829], [7.591603, 2.405476, 17.230914], [10.440093, -0.538007, 17.204767], [11.892149, 3.863623, 19.212287], [6.049625, 3.795924, 19.221318], [9.020333, 0.91094, 19.294736], [3.215615, 0.974085, 19.209423], [3.218222, 3.824795, 19.203016], [-0.009114, 0.04497, 0.02422], [10.50341, -0.540822, 21.293569], [10.487759, 2.382656, 21.281999], [2.897672, 2.94847, 0.033738], [2.879774, 5.875663, 0.027609], [1.507164, 1.469932, 2.103613], [10.161711, 1.515947, 2.11054], [10.180983, 4.37014, 2.112087], [4.370769, 4.408737, 2.007519], [7.308475, 1.5375, 2.09155], [2.912139, 3.012282, 4.091861], [2.990886, 5.879947, 4.084222], [5.786763, 2.94231, 4.084371], [8.766441, -0.035553, 4.078904], [8.764314, 2.933091, 4.444995], [2.720616, 1.975657, 14.732213], [11.011134, 3.202572, 14.75], [4.469458, 4.27014, 14.71015], [6.704025, 2.513239, 14.676999], [9.109682, 0.891772, 15.080722], [4.697226, 2.285947, 12.61735], [4.213156, 6.366616, 12.721749], [9.406856, -1.138841, 12.713197], [8.817411, 2.817794, 12.743311], [11.108458, 1.145135, 12.744624], [9.675233, -3.246425, 10.639039], [9.097887, 0.837464, 10.623295], [2.654198, 2.020283, 10.629191], [10.859396, 3.16425, 10.659059], [4.419238, 4.348963, 10.639121], [8.792742, 2.897662, 8.658458], [2.417744, 4.046653, 8.551921], [4.712191, 2.357728, 8.556901], [4.116325, 6.341814, 8.554208], [9.322612, -1.187786, 8.546055], [10.774396, 3.234671, 6.583551], [4.399965, 4.375871, 6.215122], [6.777031, 2.560369, 6.569391], [9.11834, 0.908312, 6.576045], [2.606959, 1.98034, 6.565759], [4.657753, -0.597293, 17.239002], [10.566473, 5.313539, 16.895004], [7.55784, -0.464305, 17.187587], [1.809483, -0.520257, 17.232755], [7.441359, 5.302989, 17.263623], [6.076707, 0.932219, 19.211122], [9.019953, -2.01949, 19.214209], [6.086203, 6.751219, 19.310155], [9.018925, 3.889121, 19.215151], [9.083741, 6.735644, 19.194993], [5.818383, 2.958016, 0.019152], [7.578522, 5.294, 21.285612], [4.669288, -0.541058, 21.278513], [8.731463, 5.873452, 0.025625], [5.813097, 0.042307, 0.025735], [7.330133, 4.3947, 2.098223], [4.333405, -1.402255, 2.107585], [4.357249, 1.449298, 2.113569], [7.290229, -1.425946, 2.010118], [4.390869, 7.366795, 2.087279], [8.737701, 5.927772, 4.096745], [5.914952, 0.04518, 4.086367], [11.615226, 5.855063, 4.084965], [5.842228, 5.803002, 4.078236], [2.933786, 0.011427, 4.442716], [8.554173, 4.826137, 14.829899], [5.013665, 0.245726, 14.70014], [7.326709, -1.487692, 14.693999], [9.630092, -3.15813, 14.705907], [6.099931, 6.726882, 15.092764], [10.5583, 5.20782, 12.653574], [7.076528, 0.521266, 12.677285], [6.500624, 4.642565, 12.715498], [2.956505, -0.069212, 12.703951], [5.255378, -1.797781, 12.723378], [6.756458, 2.58153, 10.633982], [6.182168, 6.662595, 10.629919], [8.506446, 4.920253, 10.659081], [5.007981, 0.251163, 10.616251], [7.343527, -1.489123, 10.641477], [2.949024, -0.02276, 8.645141], [5.339227, -1.794438, 8.559272], [10.552917, 5.263063, 8.578128], [7.027476, 0.510874, 8.544275], [6.417943, 4.643148, 8.560077], [4.934954, 0.318222, 6.578867], [7.317105, -1.457255, 6.2179], [3.861184, 8.382675, 6.566291], [6.209291, 6.730369, 6.580399], [8.453909, 4.897628, 6.575765]]}, "relaxed_by_dft_angstrom": {"symbols": ["Au", "Au", "Au", "Au", "Au", "Au", "Au", "Au", "Au", "Au", "Au", "Au", "Au", "Au", "Au", "Au", "Au", "Au", "Au", "Au", "Au", "Au", "Au", "Au", "Au", "Au", "Au", "Au", "Au", "Au", "Au", "Au", "Au", "Au", "Au", "Au", "Au", "Au", "Au", "Au", "Au", "Au", "Au", "Au", "Au", "Au", "Au", "Au", "Au", "Au", "Au", "Au", "Au", "Au", "Au", "Au", "Au", "Au", "Au", "Au", "Au", "Au", "Au", "Au", "Au", "Au", "Au", "Au", "Au", "Au", "Au", "Au", "Au", "Au", "Au", "Hg", "Au", "Au", "Au", "Au", "Au", "Au", "Au", "Au", "Au", "Au", "Au", "Au", "Au", "Au", "Au", "Au", "Au", "Au", "Au", "Au", "Au", "Au", "Au", "Au"], "cell": [[8.748961, -2.91632, 0.0], [2.91632, 8.748961, 0.0], [1.749792, -0.583264, 21.268301]], "positions": [[10.464812, 2.330345, 17.23225], [4.675703, 2.33985, 16.849782], [4.606135, 5.348714, 17.195608], [7.61278, 2.404043, 17.224386], [10.43995, -0.543217, 17.205872], [11.896269, 3.859241, 19.205646], [6.066379, 3.792214, 19.213009], [9.022666, 0.912666, 19.292733], [3.216571, 0.972256, 19.208149], [3.227468, 3.822342, 19.201207], [-0.014636, 0.04436, 0.020822], [10.500555, -0.53959, 21.290299], [10.489955, 2.381282, 21.281155], [2.896681, 2.951568, 0.030028], [2.883366, 5.875602, 0.023338], [1.499545, 1.472988, 2.100068], [10.158935, 1.514949, 2.107962], [10.177826, 4.370026, 2.110933], [4.368382, 4.40974, 2.006177], [7.304521, 1.540126, 2.09206], [2.905789, 3.009903, 4.092712], [2.989263, 5.87738, 4.081224], [5.78225, 2.940677, 4.085727], [8.761126, -0.035622, 4.079845], [8.765594, 2.930457, 4.444463], [2.717328, 1.963893, 14.731695], [10.970316, 3.210967, 14.731092], [4.433551, 4.277132, 14.711691], [6.694741, 2.5471, 14.685291], [9.102494, 0.888286, 15.083792], [4.699973, 2.287061, 12.623449], [4.204935, 6.367383, 12.723502], [9.403511, -1.143356, 12.718048], [8.805649, 2.819223, 12.743041], [11.100734, 1.141714, 12.740407], [9.677251, -3.245375, 10.640089], [9.096144, 0.836148, 10.628865], [2.657538, 2.017589, 10.636026], [10.854944, 3.16802, 10.654696], [4.417936, 4.349186, 10.643053], [8.791919, 2.894811, 8.656971], [2.419991, 4.04686, 8.557272], [4.718727, 2.358378, 8.563007], [4.117818, 6.341136, 8.552994], [9.325388, -1.188206, 8.55035], [10.776952, 3.235376, 6.582405], [4.401518, 4.37428, 6.213336], [6.781612, 2.556882, 6.569014], [9.127088, 0.904487, 6.577459], [2.616166, 1.980175, 6.57257], [4.65852, -0.598296, 17.237551], [10.550104, 5.304923, 16.890661], [7.558964, -0.465877, 17.191756], [1.808606, -0.521264, 17.228751], [7.483301, 5.303731, 17.258534], [6.075477, 0.934874, 19.207128], [9.019507, -2.023934, 19.211333], [6.091985, 6.750092, 19.306037], [9.033567, 3.881137, 19.214753], [9.085897, 6.738939, 19.202157], [5.816687, 2.957568, 0.017565], [7.578452, 5.292488, 21.282692], [4.66477, -0.539249, 21.278682], [8.729733, 5.874304, 0.026776], [5.811983, 0.045518, 0.024819], [7.326524, 4.395058, 2.096377], [4.326174, -1.400092, 2.107348], [4.35096, 1.451363, 2.112439], [7.286334, -1.422709, 2.009886], [4.385822, 7.369745, 2.086263], [8.734188, 5.928499, 4.093786], [5.909742, 0.045836, 4.085646], [11.612451, 5.853156, 4.084938], [5.839989, 5.801532, 4.077714], [2.933767, 0.013652, 4.446329], [8.543816, 4.838893, 14.807143], [5.028425, 0.255621, 14.705179], [7.31893, -1.496878, 14.700873], [9.618406, -3.167188, 14.708085], [6.10681, 6.723469, 15.099025], [10.556861, 5.212179, 12.643245], [7.08125, 0.523904, 12.690371], [6.487562, 4.6543, 12.721444], [2.955373, -0.074268, 12.713816], [5.253362, -1.789378, 12.725117], [6.757468, 2.585217, 10.641669], [6.182444, 6.662854, 10.633735], [8.501688, 4.920534, 10.658884], [5.010156, 0.253744, 10.624277], [7.339473, -1.489569, 10.644395], [2.952604, -0.025721, 8.649832], [5.342081, -1.794541, 8.560122], [10.55427, 5.261894, 8.575073], [7.030947, 0.51005, 8.550731], [6.419621, 4.644831, 8.560913], [4.940448, 0.317978, 6.583825], [7.318862, -1.459782, 6.216024], [3.864723, 8.385717, 6.566532], [6.214323, 6.730021, 6.579358], [8.454794, 4.895463, 6.573182]]}}, {"cell": "Σ5(100) twist boundary with one Hg", "site": "in place of one Au, 0.1 Å from site 3, 12 neighbours at 2.87–3.10 Å and the next at 3.99", "energy_from_the_grain_eV": -0.09, "k_mesh": [4, 4, 2], "energy_eV": -1317011.158661493, "stress_GPa": [[1.5924, -0.0067, -0.0667], [-0.0067, 1.4907, -0.0487], [-0.0667, -0.0487, -0.0413]], "total_site_moment_bohr_magnetons": 0.0, "start_made_by": "relaxation in the learned potential PET-OMat", "start_angstrom": {"symbols": ["Au", "Au", "Au", "Au", "Au", "Au", "Au", "Au", "Au", "Au", "Au", "Au", "Au", "Au", "Au", "Au", "Au", "Au", "Au", "Au", "Au", "Au", "Au", "Au", "Au", "Au", "Au", "Au", "Au", "Au", "Au", "Au", "Au", "Au", "Au", "Au", "Au", "Au", "Au", "Au", "Au", "Au", "Au", "Au", "Au", "Au", "Au", "Au", "Au", "Au", "Au", "Au", "Au", "Au", "Au", "Au", "Au", "Au", "Au", "Au", "Au", "Au", "Au", "Au", "Au", "Au", "Au", "Au", "Au", "Hg", "Au", "Au", "Au", "Au", "Au", "Au", "Au", "Au", "Au", "Au", "Au", "Au", "Au", "Au", "Au", "Au", "Au", "Au", "Au", "Au", "Au", "Au", "Au", "Au", "Au", "Au", "Au", "Au", "Au", "Au"], "cell": [[8.748961, -2.91632, 0.0], [2.91632, 8.748961, 0.0], [1.749792, -0.583264, 21.268301]], "positions": [[10.538897, 2.25194, 17.195894], [4.685387, 2.331357, 16.84853], [4.681916, 5.299907, 17.21207], [7.667504, 2.332667, 17.203484], [10.444106, -0.612942, 17.19948], [11.93664, 3.792935, 19.192181], [6.132057, 3.73445, 19.202363], [9.062525, 0.863685, 19.282003], [3.24593, 0.90566, 19.18145], [3.271146, 3.753172, 19.177582], [0.01523, -0.009306, -0.005754], [10.528934, -0.593482, 21.264673], [10.520411, 2.323038, 21.27022], [2.929837, 2.896471, 0.006128], [2.916232, 5.811617, 0.007552], [1.504048, 1.456874, 2.083913], [10.172877, 1.471808, 2.099687], [10.188993, 4.314663, 2.109235], [4.389343, 4.330989, 2.007815], [7.319955, 1.469372, 2.086803], [2.91861, 2.949796, 4.08037], [2.981136, 5.792698, 4.10654], [5.776748, 2.844565, 4.093555], [8.771823, -0.061995, 4.10097], [8.754408, 2.919226, 4.453144], [2.695103, 2.008924, 14.714673], [10.851552, 3.268592, 14.717647], [4.343037, 4.343867, 14.71481], [6.683317, 2.689534, 14.716929], [9.058842, 0.879753, 15.073421], [4.686574, 2.349909, 12.639607], [4.150079, 6.430652, 12.738876], [9.365016, -1.099758, 12.739661], [8.758057, 2.895492, 12.721882], [11.053332, 1.200899, 12.735453], [9.647392, -3.177662, 10.653586], [9.064954, 0.895068, 10.64584], [2.634781, 2.077134, 10.652159], [10.825867, 3.229588, 10.651766], [4.392137, 4.41075, 10.662607], [8.774548, 2.95011, 8.665952], [2.402052, 4.112671, 8.565108], [4.700771, 2.409677, 8.586035], [4.093126, 6.404841, 8.566622], [9.308606, -1.117546, 8.576821], [10.763019, 3.309949, 6.582787], [4.384758, 4.380888, 6.233815], [6.77418, 2.632343, 6.594688], [9.106769, 0.957607, 6.580491], [2.60117, 2.039166, 6.600418], [4.69393, -0.661943, 17.20443], [10.516715, 5.247451, 16.846121], [7.586755, -0.525661, 17.202425], [1.827803, -0.590959, 17.211297], [7.534962, 5.223868, 17.205442], [6.101823, 0.886859, 19.177352], [9.035895, -2.094392, 19.186788], [6.148365, 6.690126, 19.292169], [9.091178, 3.816131, 19.172266], [9.105831, 6.672058, 19.185396], [5.848454, 2.886103, 0.007778], [7.623123, 5.209231, 21.262949], [4.702415, -0.589723, 21.257275], [8.768754, 5.803378, 0.009112], [5.844173, -0.018931, 0.000303], [7.330048, 4.316822, 2.099322], [4.38226, -1.48951, 2.08071], [4.36275, 1.367082, 2.101003], [7.324606, -1.474576, 2.003292], [4.433168, 7.322146, 2.141591], [8.753661, 5.867618, 4.084538], [5.906106, -0.032285, 4.086224], [11.593851, 5.815926, 4.118249], [5.886114, 5.704609, 4.130444], [2.946351, 0.026429, 4.483726], [8.521596, 4.927064, 14.713654], [5.025397, 0.34817, 14.723622], [7.26406, -1.493439, 14.709996], [9.603734, -3.14609, 14.718871], [6.141115, 6.713044, 15.075398], [10.519153, 5.266424, 12.637459], [7.06753, 0.598284, 12.739659], [6.445289, 4.734926, 12.738571], [2.928278, -0.022349, 12.724141], [5.221433, -1.714454, 12.734515], [6.730903, 2.656659, 10.653453], [6.147311, 6.728655, 10.646066], [8.465055, 4.99646, 10.650151], [4.996641, 0.314918, 10.651749], [7.310255, -1.420345, 10.6626], [2.945974, 0.032075, 8.66569], [5.317077, -1.718316, 8.565424], [10.529474, 5.329114, 8.58728], [7.014368, 0.574227, 8.565019], [6.387905, 4.716063, 8.573189], [4.946243, 0.389982, 6.579362], [7.302101, -1.429409, 6.239664], [3.854404, 8.462494, 6.601803], [6.183891, 6.791776, 6.58181], [8.428308, 4.956394, 6.59745]]}, "relaxed_by_dft_angstrom": {"symbols": ["Au", "Au", "Au", "Au", "Au", "Au", "Au", "Au", "Au", "Au", "Au", "Au", "Au", "Au", "Au", "Au", "Au", "Au", "Au", "Au", "Au", "Au", "Au", "Au", "Au", "Au", "Au", "Au", "Au", "Au", "Au", "Au", "Au", "Au", "Au", "Au", "Au", "Au", "Au", "Au", "Au", "Au", "Au", "Au", "Au", "Au", "Au", "Au", "Au", "Au", "Au", "Au", "Au", "Au", "Au", "Au", "Au", "Au", "Au", "Au", "Au", "Au", "Au", "Au", "Au", "Au", "Au", "Au", "Au", "Hg", "Au", "Au", "Au", "Au", "Au", "Au", "Au", "Au", "Au", "Au", "Au", "Au", "Au", "Au", "Au", "Au", "Au", "Au", "Au", "Au", "Au", "Au", "Au", "Au", "Au", "Au", "Au", "Au", "Au", "Au"], "cell": [[8.748961, -2.91632, 0.0], [2.91632, 8.748961, 0.0], [1.749792, -0.583264, 21.268301]], "positions": [[10.538897, 2.25194, 17.195894], [4.685387, 2.331357, 16.84853], [4.681916, 5.299907, 17.21207], [7.667504, 2.332667, 17.203484], [10.444106, -0.612942, 17.19948], [11.93664, 3.792935, 19.192181], [6.132057, 3.73445, 19.202363], [9.062525, 0.863685, 19.282003], [3.24593, 0.90566, 19.18145], [3.271146, 3.753172, 19.177582], [0.01523, -0.009306, -0.005754], [10.528934, -0.593482, 21.264673], [10.520411, 2.323038, 21.27022], [2.929837, 2.896471, 0.006128], [2.916232, 5.811617, 0.007552], [1.504048, 1.456874, 2.083913], [10.172877, 1.471808, 2.099687], [10.188993, 4.314663, 2.109235], [4.389343, 4.330989, 2.007815], [7.319955, 1.469372, 2.086803], [2.91861, 2.949796, 4.08037], [2.981136, 5.792698, 4.10654], [5.776748, 2.844565, 4.093555], [8.771823, -0.061995, 4.10097], [8.754408, 2.919226, 4.453144], [2.695103, 2.008924, 14.714673], [10.851552, 3.268592, 14.717647], [4.343037, 4.343867, 14.71481], [6.683317, 2.689534, 14.716929], [9.058842, 0.879753, 15.073421], [4.686574, 2.349909, 12.639607], [4.150079, 6.430652, 12.738876], [9.365016, -1.099758, 12.739661], [8.758057, 2.895492, 12.721882], [11.053332, 1.200899, 12.735453], [9.647392, -3.177662, 10.653586], [9.064954, 0.895068, 10.64584], [2.634781, 2.077134, 10.652159], [10.825867, 3.229588, 10.651766], [4.392137, 4.41075, 10.662607], [8.774548, 2.95011, 8.665952], [2.402052, 4.112671, 8.565108], [4.700771, 2.409677, 8.586035], [4.093126, 6.404841, 8.566622], [9.308606, -1.117546, 8.576821], [10.763019, 3.309949, 6.582787], [4.384758, 4.380888, 6.233815], [6.77418, 2.632343, 6.594688], [9.106769, 0.957607, 6.580491], [2.60117, 2.039166, 6.600418], [4.69393, -0.661943, 17.20443], [10.516715, 5.247451, 16.846121], [7.586755, -0.525661, 17.202425], [1.827803, -0.590959, 17.211297], [7.534962, 5.223868, 17.205442], [6.101823, 0.886859, 19.177352], [9.035895, -2.094392, 19.186788], [6.148365, 6.690126, 19.292169], [9.091178, 3.816131, 19.172266], [9.105831, 6.672058, 19.185396], [5.848454, 2.886103, 0.007778], [7.623123, 5.209231, 21.262949], [4.702415, -0.589723, 21.257275], [8.768754, 5.803378, 0.009112], [5.844173, -0.018931, 0.000303], [7.330048, 4.316822, 2.099322], [4.38226, -1.48951, 2.08071], [4.36275, 1.367082, 2.101003], [7.324606, -1.474576, 2.003292], [4.433168, 7.322146, 2.141591], [8.753661, 5.867618, 4.084538], [5.906106, -0.032285, 4.086224], [11.593851, 5.815926, 4.118249], [5.886114, 5.704609, 4.130444], [2.946351, 0.026429, 4.483726], [8.521596, 4.927064, 14.713654], [5.025397, 0.34817, 14.723622], [7.26406, -1.493439, 14.709996], [9.603734, -3.14609, 14.718871], [6.141115, 6.713044, 15.075398], [10.519153, 5.266424, 12.637459], [7.06753, 0.598284, 12.739659], [6.445289, 4.734926, 12.738571], [2.928278, -0.022349, 12.724141], [5.221433, -1.714454, 12.734515], [6.730903, 2.656659, 10.653453], [6.147311, 6.728655, 10.646066], [8.465055, 4.99646, 10.650151], [4.996641, 0.314918, 10.651749], [7.310255, -1.420345, 10.6626], [2.945974, 0.032075, 8.66569], [5.317077, -1.718316, 8.565424], [10.529474, 5.329114, 8.58728], [7.014368, 0.574227, 8.565019], [6.387905, 4.716063, 8.573189], [4.946243, 0.389982, 6.579362], [7.302101, -1.429409, 6.239664], [3.854404, 8.462494, 6.601803], [6.183891, 6.791776, 6.58181], [8.428308, 4.956394, 6.59745]]}}], "run_times": ["r²SCAN equation of state in the DFT code (1 atoms): 14 s on 16 vCPUs (Intel Xeon).", "vibrations with the learned potential PET-OMat (108 atoms): 68 s on 16 vCPUs (Intel Xeon).", "search for sites, and vibrations, with the learned potential PET-OMat, 4 runs (96 to 108 atoms): 107 to 531 s each on 16 vCPUs (AMD EPYC, Intel Xeon).", "r²SCAN relaxation, 7 runs (96 to 108 atoms): 107 to 335 s each on 16 vCPUs (AMD EPYC, Intel Xeon).", "search for the boundary's structure with the learned potential PET-OMat, 3 runs (96 to 100 atoms): 54 to 71 s each on 16 vCPUs (AMD EPYC, Intel Xeon).", "r²SCAN relaxation, 7 runs (96 to 100 atoms): 169 to 569 s each on 60 vCPUs (AMD EPYC, Intel Xeon)."]}